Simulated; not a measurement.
{"material": "Rh in Ta at 400 K", "family": "solutes at the grain boundaries of liners, plugs and other chip metals", "design": {"metal": "Ta", "solute": "Rh", "kelvin": 400}, "subject": "A solute's segregation to high-angle grain boundaries of a metal", "method": "The DFT code: r²SCAN with PAW at 420 eV and Gaussian smearing of 0.2 eV, extrapolated to none, with spin where the host is Co, and a starting spin on solutes that may keep one. One solute lies in a crystal of 96 to 128 atoms, or at one of three high-angle boundaries in a periodic bicrystal of 80 to 112. The learned potential PET-OMat (or PET-MAD, for Ti, and for O and F in Co, Mo and W) picks up to four sites at each, and DFT relaxes them. The boundaries' widths, the harmonic vibrations and the thermal expansion come from such a potential. White and Coghlan's isotherm combines the sites. Each energy is corrected, from DFT's stress, for the strain that the cell would release if the grain could swell or the boundary widen. The boundary's stiffness is the potential's.", "check_against_measurements": {"summary": "No usable free energy of one solute was found measured in any of these metals, so the checks are on others. On fourteen pairs in Cu, Ni, Al, Pt and Nb, the change between two solutes was 0.28 eV off, against 0.46 for predicting no change, and on ten in Fe it was 0.55 against 0.35, mostly since P and S were 1.1 and 0.7 eV too strong, with nearly every large change in the right direction. The measured values were about 0.6 of ours, so the error grows with the strength. Four pairs in hcp metals were checked, which is too few for a verdict. Ca and Y in Mg (−0.37 and −0.25 eV) were near the −0.32 and −0.27 that we derived from single boundaries' profiles (Mouhib 2024, whose own value from the peak is about −0.16, and Robson 2016). Co and Cr in Zr were too strong by 1.2 and 0.5 eV, against tracer diffusion's −0.07 and 0 (Corvalán Moya 2007), and the cause is unchecked. In an as-grown Ru film, which needn't be at equilibrium, one impurity that segregates in our calculation wasn't enriched at the boundaries (Wang and co-workers). Nothing checks the deepest site or the added volume, and the clean boundaries' energies, which the reports print, failed a check against hot metals, by threefold in W and Mo.", "properties": {"free energy of segregation to the boundaries": {"bar": "unchecked", "least_change_taken_as_resolved": "0.7 eV"}}, "failed": {"a clean boundary's energy": "an error in a change of 0.60 in the logarithm, against a bar of 0.30 and 0.50 for predicting no change"}}, "limits": "Three ordered boundaries stand for a polycrystal's. The sites fill independently, so solutes neither attract nor repel one another, beyond their own images 5 to 10 Å away. Whether the solute would dissolve or precipitate isn't tested. A site is set aside if the boundary rebuilds around it and stays so without the solute. In the small cell one grain can slide about 1 Å towards a solute. Such sites are kept, and their number is rough. A solute with no preference comes out near −0.05 eV, since the sites that are counted can make several monolayers. The boundaries in Ti, hcp Co and Au include twins or other boundaries of low energy, since some that are more general rebuild in the potential. r²SCAN in the DFT code gives hcp Co a fault of −75 mJ/m², against a measured 27 (Korner 1983), and magnetises Pd, which is held nonmagnetic here. The causes are unchecked. A solute with spin starts from one state in each cell, and no lower one is sought. In test cells of non-magnetic metals, of which only Cu's had a grain boundary, other starts lowered none by more than 0.13 eV, except Co in Au (0.7 eV). At the twist boundaries of Ti and hcp Co, the k-mesh lacks some of the cell's symmetry along its long axis, which the DFT code may warn of. The effect wasn't measured.", "values": [{"property": "volume that one dissolved atom adds", "value": -5.651, "unit": "Å³"}, {"property": "free energy of segregation to the boundaries", "value": -0.335, "unit": "eV"}, {"property": "segregation energy at the deepest site that was calculated", "value": -0.275, "unit": "eV"}], "free_energy_of_segregation_eV_by_kelvin": {"400": -0.335, "500": -0.37, "600": -0.405, "700": -0.442, "800": -0.479, "900": -0.518}, "report": "Ta is bcc here, with a = 3.305 Å and a bulk modulus of 202 GPa.\nIn the grain, Rh (in place of one Ta, 14 neighbours at 2.83–3.33 Å and the next at 4.66) changes the volume by -5.65 Å³, or -31% of one Ta atom's. The learned potential PET-OMat relaxed that cell, and r²SCAN's forces on it were too small to ask for a further step.\nThe energy to move one Rh from the grain to each site, without vibrations, so that a negative one attracts it. The learned potential PET-OMat picked and first relaxed these sites, and r²SCAN in the DFT code relaxed them further wherever its forces asked for that. A site's number names a place in that clean boundary, and is the same for every solute in this metal. Its count can take in other sites that are nearly alike.\n  Σ11(332) tilt, clean 1.24 J/m² at 0 K:\n    -0.06 eV, counted as 7.8 sites/nm² (in place of one Ta, 0.1 Å from site 1, with like sites only 3.05 Å apart, 12 neighbours at 2.59–3.26 Å and the next at 4.32)\n    +0.19 eV, counted as 23.4 sites/nm² (in place of one Ta, with the grains slid, 14 neighbours at 2.81–3.34 Å and the next at 4.60)\n  Σ5(310) tilt, clean 1.55 J/m² at 0 K:\n    -0.17 eV, counted as 11.6 sites/nm² (in place of one Ta, 0.1 Å from site 2, 6 neighbours at 2.60–2.77 Å and the next at 3.12)\n    -0.13 eV, counted as 11.6 sites/nm² (interstitial, with like sites only 2.81 Å apart, 10 neighbours at 2.42–3.31 Å and the next at 3.96)\n    +0.01 eV, counted as 11.6 sites/nm² (in place of one Ta, 0.4 Å from site 1, with like sites only 2.94 Å apart, 10 neighbours at 2.60–3.32 Å and the next at 3.67)\n    +0.22 eV, counted as 11.6 sites/nm² (in place of one Ta, 0.2 Å from site 3, 13 neighbours at 2.76–3.36 Å and the next at 4.00)\n  Σ5(210) tilt, clean 1.50 J/m² at 0 K:\n    -0.27 eV, counted as 4.1 sites/nm² (in place of one Ta, 0.0 Å from site 2, 12 neighbours at 2.65–3.27 Å and the next at 4.39)\n    -0.27 eV, counted as 4.1 sites/nm² (in place of one Ta, 0.2 Å from site 3, with like sites only 2.63 Å apart, 12 neighbours at 2.55–3.28 Å and the next at 4.32)\n    -0.20 eV, counted as 8.2 sites/nm² (in place of one Ta, 0.2 Å from site 4, 12 neighbours at 2.66–3.29 Å and the next at 3.92)\n    +0.07 eV, counted as 4.1 sites/nm² (interstitial, 10 neighbours at 2.51–3.24 Å and the next at 4.06)\nTo the three boundaries together, at 400 K and a quarter of a monolayer, the free energy of segregation is -0.34 eV. It would be -0.20 without the vibrations and thermal expansion, which are the learned potential's, on the structures that it relaxed.", "cells": [{"cell": "clean grain", "k_mesh": [4, 4, 4], "energy_eV": -1272872.4726593425, "stress_GPa": [[-0.051, 0.0, -0.0], [0.0, -0.051, 0.0], [-0.0, 0.0, -0.051]], "total_site_moment_bohr_magnetons": 0.0, "start_made_by": "the ideal lattice", "start_angstrom": {"symbols": ["Ta", "Ta", "Ta", "Ta", "Ta", "Ta", "Ta", "Ta", "Ta", "Ta", "Ta", "Ta", "Ta", "Ta", "Ta", "Ta", "Ta", "Ta", "Ta", "Ta", "Ta", "Ta", "Ta", "Ta", "Ta", "Ta", "Ta", "Ta", "Ta", "Ta", "Ta", "Ta", "Ta", "Ta", "Ta", "Ta", "Ta", "Ta", "Ta", "Ta", "Ta", "Ta", "Ta", "Ta", "Ta", "Ta", "Ta", "Ta", "Ta", "Ta", "Ta", "Ta", "Ta", "Ta", "Ta", "Ta", "Ta", "Ta", "Ta", "Ta", "Ta", "Ta", "Ta", "Ta", "Ta", "Ta", "Ta", "Ta", "Ta", "Ta", "Ta", "Ta", "Ta", "Ta", "Ta", "Ta", "Ta", "Ta", "Ta", "Ta", "Ta", "Ta", "Ta", "Ta", "Ta", "Ta", "Ta", "Ta", "Ta", "Ta", "Ta", "Ta", "Ta", "Ta", "Ta", "Ta", "Ta", "Ta", "Ta", "Ta", "Ta", "Ta", "Ta", "Ta", "Ta", "Ta", "Ta", "Ta", "Ta", "Ta", "Ta", "Ta", "Ta", "Ta", "Ta", "Ta", "Ta", "Ta", "Ta", "Ta", "Ta", "Ta", "Ta", "Ta", "Ta", "Ta", "Ta", "Ta"], "cell": [[13.2208, 0.0, 0.0], [0.0, 13.2208, 0.0], [0.0, 0.0, 13.2208]], "positions": [[0.0, 0.0, 0.0], [1.6526, 1.6526, 1.6526], [0.0, 0.0, 3.3052], [1.6526, 1.6526, 4.9578], [0.0, 0.0, 6.6104], [1.6526, 1.6526, 8.263], [0.0, 0.0, 9.9156], [1.6526, 1.6526, 11.5682], [0.0, 3.3052, 0.0], [1.6526, 4.9578, 1.6526], [0.0, 3.3052, 3.3052], [1.6526, 4.9578, 4.9578], [0.0, 3.3052, 6.6104], [1.6526, 4.9578, 8.263], [0.0, 3.3052, 9.9156], [1.6526, 4.9578, 11.5682], [0.0, 6.6104, 0.0], [1.6526, 8.263, 1.6526], [0.0, 6.6104, 3.3052], [1.6526, 8.263, 4.9578], [0.0, 6.6104, 6.6104], [1.6526, 8.263, 8.263], [0.0, 6.6104, 9.9156], [1.6526, 8.263, 11.5682], [0.0, 9.9156, 0.0], [1.6526, 11.5682, 1.6526], [0.0, 9.9156, 3.3052], [1.6526, 11.5682, 4.9578], [0.0, 9.9156, 6.6104], [1.6526, 11.5682, 8.263], [0.0, 9.9156, 9.9156], [1.6526, 11.5682, 11.5682], [3.3052, 0.0, 0.0], [4.9578, 1.6526, 1.6526], [3.3052, 0.0, 3.3052], [4.9578, 1.6526, 4.9578], [3.3052, 0.0, 6.6104], [4.9578, 1.6526, 8.263], [3.3052, 0.0, 9.9156], [4.9578, 1.6526, 11.5682], [3.3052, 3.3052, 0.0], [4.9578, 4.9578, 1.6526], [3.3052, 3.3052, 3.3052], [4.9578, 4.9578, 4.9578], [3.3052, 3.3052, 6.6104], [4.9578, 4.9578, 8.263], [3.3052, 3.3052, 9.9156], [4.9578, 4.9578, 11.5682], [3.3052, 6.6104, 0.0], [4.9578, 8.263, 1.6526], [3.3052, 6.6104, 3.3052], [4.9578, 8.263, 4.9578], [3.3052, 6.6104, 6.6104], [4.9578, 8.263, 8.263], [3.3052, 6.6104, 9.9156], [4.9578, 8.263, 11.5682], [3.3052, 9.9156, 0.0], [4.9578, 11.5682, 1.6526], [3.3052, 9.9156, 3.3052], [4.9578, 11.5682, 4.9578], [3.3052, 9.9156, 6.6104], [4.9578, 11.5682, 8.263], [3.3052, 9.9156, 9.9156], [4.9578, 11.5682, 11.5682], [6.6104, 0.0, 0.0], [8.263, 1.6526, 1.6526], [6.6104, 0.0, 3.3052], [8.263, 1.6526, 4.9578], [6.6104, 0.0, 6.6104], [8.263, 1.6526, 8.263], [6.6104, 0.0, 9.9156], [8.263, 1.6526, 11.5682], [6.6104, 3.3052, 0.0], [8.263, 4.9578, 1.6526], [6.6104, 3.3052, 3.3052], [8.263, 4.9578, 4.9578], [6.6104, 3.3052, 6.6104], [8.263, 4.9578, 8.263], [6.6104, 3.3052, 9.9156], [8.263, 4.9578, 11.5682], [6.6104, 6.6104, 0.0], [8.263, 8.263, 1.6526], [6.6104, 6.6104, 3.3052], [8.263, 8.263, 4.9578], [6.6104, 6.6104, 6.6104], [8.263, 8.263, 8.263], [6.6104, 6.6104, 9.9156], [8.263, 8.263, 11.5682], [6.6104, 9.9156, 0.0], [8.263, 11.5682, 1.6526], [6.6104, 9.9156, 3.3052], [8.263, 11.5682, 4.9578], [6.6104, 9.9156, 6.6104], [8.263, 11.5682, 8.263], [6.6104, 9.9156, 9.9156], [8.263, 11.5682, 11.5682], [9.9156, 0.0, 0.0], [11.5682, 1.6526, 1.6526], [9.9156, 0.0, 3.3052], [11.5682, 1.6526, 4.9578], [9.9156, 0.0, 6.6104], [11.5682, 1.6526, 8.263], [9.9156, 0.0, 9.9156], [11.5682, 1.6526, 11.5682], [9.9156, 3.3052, 0.0], [11.5682, 4.9578, 1.6526], [9.9156, 3.3052, 3.3052], [11.5682, 4.9578, 4.9578], [9.9156, 3.3052, 6.6104], [11.5682, 4.9578, 8.263], [9.9156, 3.3052, 9.9156], [11.5682, 4.9578, 11.5682], [9.9156, 6.6104, 0.0], [11.5682, 8.263, 1.6526], [9.9156, 6.6104, 3.3052], [11.5682, 8.263, 4.9578], [9.9156, 6.6104, 6.6104], [11.5682, 8.263, 8.263], [9.9156, 6.6104, 9.9156], [11.5682, 8.263, 11.5682], [9.9156, 9.9156, 0.0], [11.5682, 11.5682, 1.6526], [9.9156, 9.9156, 3.3052], [11.5682, 11.5682, 4.9578], [9.9156, 9.9156, 6.6104], [11.5682, 11.5682, 8.263], [9.9156, 9.9156, 9.9156], [11.5682, 11.5682, 11.5682]]}, "relaxed_by_dft_angstrom": {"symbols": ["Ta", "Ta", "Ta", "Ta", "Ta", "Ta", "Ta", "Ta", "Ta", "Ta", "Ta", "Ta", "Ta", "Ta", "Ta", "Ta", "Ta", "Ta", "Ta", "Ta", "Ta", "Ta", "Ta", "Ta", "Ta", "Ta", "Ta", "Ta", "Ta", "Ta", "Ta", "Ta", "Ta", "Ta", "Ta", "Ta", "Ta", "Ta", "Ta", "Ta", "Ta", "Ta", "Ta", "Ta", "Ta", "Ta", "Ta", "Ta", "Ta", "Ta", "Ta", "Ta", "Ta", "Ta", "Ta", "Ta", "Ta", "Ta", "Ta", "Ta", "Ta", "Ta", "Ta", "Ta", "Ta", "Ta", "Ta", "Ta", "Ta", "Ta", "Ta", "Ta", "Ta", "Ta", "Ta", "Ta", "Ta", "Ta", "Ta", "Ta", "Ta", "Ta", "Ta", "Ta", "Ta", "Ta", "Ta", "Ta", "Ta", "Ta", "Ta", "Ta", "Ta", "Ta", "Ta", "Ta", "Ta", "Ta", "Ta", "Ta", "Ta", "Ta", "Ta", "Ta", "Ta", "Ta", "Ta", "Ta", "Ta", "Ta", "Ta", "Ta", "Ta", "Ta", "Ta", "Ta", "Ta", "Ta", "Ta", "Ta", "Ta", "Ta", "Ta", "Ta", "Ta", "Ta", "Ta", "Ta"], "cell": [[13.2208, 0.0, 0.0], [0.0, 13.2208, 0.0], [0.0, 0.0, 13.2208]], "positions": [[-0.0, -0.0, -0.0], [1.6526, 1.6526, 1.6526], [-0.0, -0.0, 3.3052], [1.6526, 1.6526, 4.9578], [-0.0, -0.0, 6.6104], [1.6526, 1.6526, 8.263], [-0.0, -0.0, 9.9156], [1.6526, 1.6526, 11.5682], [-0.0, 3.3052, -0.0], [1.6526, 4.9578, 1.6526], [-0.0, 3.3052, 3.3052], [1.6526, 4.9578, 4.9578], [-0.0, 3.3052, 6.6104], [1.6526, 4.9578, 8.263], [-0.0, 3.3052, 9.9156], [1.6526, 4.9578, 11.5682], [-0.0, 6.6104, -0.0], [1.6526, 8.263, 1.6526], [-0.0, 6.6104, 3.3052], [1.6526, 8.263, 4.9578], [-0.0, 6.6104, 6.6104], [1.6526, 8.263, 8.263], [-0.0, 6.6104, 9.9156], [1.6526, 8.263, 11.5682], [-0.0, 9.9156, -0.0], [1.6526, 11.5682, 1.6526], [-0.0, 9.9156, 3.3052], [1.6526, 11.5682, 4.9578], [-0.0, 9.9156, 6.6104], [1.6526, 11.5682, 8.263], [-0.0, 9.9156, 9.9156], [1.6526, 11.5682, 11.5682], [3.3052, -0.0, -0.0], [4.9578, 1.6526, 1.6526], [3.3052, -0.0, 3.3052], [4.9578, 1.6526, 4.9578], [3.3052, -0.0, 6.6104], [4.9578, 1.6526, 8.263], [3.3052, -0.0, 9.9156], [4.9578, 1.6526, 11.5682], [3.3052, 3.3052, -0.0], [4.9578, 4.9578, 1.6526], [3.3052, 3.3052, 3.3052], [4.9578, 4.9578, 4.9578], [3.3052, 3.3052, 6.6104], [4.9578, 4.9578, 8.263], [3.3052, 3.3052, 9.9156], [4.9578, 4.9578, 11.5682], [3.3052, 6.6104, -0.0], [4.9578, 8.263, 1.6526], [3.3052, 6.6104, 3.3052], [4.9578, 8.263, 4.9578], [3.3052, 6.6104, 6.6104], [4.9578, 8.263, 8.263], [3.3052, 6.6104, 9.9156], [4.9578, 8.263, 11.5682], [3.3052, 9.9156, -0.0], [4.9578, 11.5682, 1.6526], [3.3052, 9.9156, 3.3052], [4.9578, 11.5682, 4.9578], [3.3052, 9.9156, 6.6104], [4.9578, 11.5682, 8.263], [3.3052, 9.9156, 9.9156], [4.9578, 11.5682, 11.5682], [6.6104, -0.0, -0.0], [8.263, 1.6526, 1.6526], [6.6104, -0.0, 3.3052], [8.263, 1.6526, 4.9578], [6.6104, -0.0, 6.6104], [8.263, 1.6526, 8.263], [6.6104, -0.0, 9.9156], [8.263, 1.6526, 11.5682], [6.6104, 3.3052, -0.0], [8.263, 4.9578, 1.6526], [6.6104, 3.3052, 3.3052], [8.263, 4.9578, 4.9578], [6.6104, 3.3052, 6.6104], [8.263, 4.9578, 8.263], [6.6104, 3.3052, 9.9156], [8.263, 4.9578, 11.5682], [6.6104, 6.6104, -0.0], [8.263, 8.263, 1.6526], [6.6104, 6.6104, 3.3052], [8.263, 8.263, 4.9578], [6.6104, 6.6104, 6.6104], [8.263, 8.263, 8.263], [6.6104, 6.6104, 9.9156], [8.263, 8.263, 11.5682], [6.6104, 9.9156, -0.0], [8.263, 11.5682, 1.6526], [6.6104, 9.9156, 3.3052], [8.263, 11.5682, 4.9578], [6.6104, 9.9156, 6.6104], [8.263, 11.5682, 8.263], [6.6104, 9.9156, 9.9156], [8.263, 11.5682, 11.5682], [9.9156, -0.0, -0.0], [11.5682, 1.6526, 1.6526], [9.9156, -0.0, 3.3052], [11.5682, 1.6526, 4.9578], [9.9156, -0.0, 6.6104], [11.5682, 1.6526, 8.263], [9.9156, -0.0, 9.9156], [11.5682, 1.6526, 11.5682], [9.9156, 3.3052, -0.0], [11.5682, 4.9578, 1.6526], [9.9156, 3.3052, 3.3052], [11.5682, 4.9578, 4.9578], [9.9156, 3.3052, 6.6104], [11.5682, 4.9578, 8.263], [9.9156, 3.3052, 9.9156], [11.5682, 4.9578, 11.5682], [9.9156, 6.6104, -0.0], [11.5682, 8.263, 1.6526], [9.9156, 6.6104, 3.3052], [11.5682, 8.263, 4.9578], [9.9156, 6.6104, 6.6104], [11.5682, 8.263, 8.263], [9.9156, 6.6104, 9.9156], [11.5682, 8.263, 11.5682], [9.9156, 9.9156, -0.0], [11.5682, 11.5682, 1.6526], [9.9156, 9.9156, 3.3052], [11.5682, 11.5682, 4.9578], [9.9156, 9.9156, 6.6104], [11.5682, 11.5682, 8.263], [9.9156, 9.9156, 9.9156], [11.5682, 11.5682, 11.5682]]}}, {"cell": "grain with one Rh", "site": "in place of one Ta, 14 neighbours at 2.83–3.33 Å and the next at 4.66", "energy_from_the_grain_eV": 0.0, "k_mesh": [4, 4, 4], "energy_eV": -1269344.8675552853, "stress_GPa": [[0.4437, 0.0, -0.0], [0.0, 0.4437, -0.0], [-0.0, -0.0, 0.4437]], "total_site_moment_bohr_magnetons": 0.0, "start_made_by": "relaxation in the learned potential PET-OMat", "start_angstrom": {"symbols": ["Rh", "Ta", "Ta", "Ta", "Ta", "Ta", "Ta", "Ta", "Ta", "Ta", "Ta", "Ta", "Ta", "Ta", "Ta", "Ta", "Ta", "Ta", "Ta", "Ta", "Ta", "Ta", "Ta", "Ta", "Ta", "Ta", "Ta", "Ta", "Ta", "Ta", "Ta", "Ta", "Ta", "Ta", "Ta", "Ta", "Ta", "Ta", "Ta", "Ta", "Ta", "Ta", "Ta", "Ta", "Ta", "Ta", "Ta", "Ta", "Ta", "Ta", "Ta", "Ta", "Ta", "Ta", "Ta", "Ta", "Ta", "Ta", "Ta", "Ta", "Ta", "Ta", "Ta", "Ta", "Ta", "Ta", "Ta", "Ta", "Ta", "Ta", "Ta", "Ta", "Ta", "Ta", "Ta", "Ta", "Ta", "Ta", "Ta", "Ta", "Ta", "Ta", "Ta", "Ta", "Ta", "Ta", "Ta", "Ta", "Ta", "Ta", "Ta", "Ta", "Ta", "Ta", "Ta", "Ta", "Ta", "Ta", "Ta", "Ta", "Ta", "Ta", "Ta", "Ta", "Ta", "Ta", "Ta", "Ta", "Ta", "Ta", "Ta", "Ta", "Ta", "Ta", "Ta", "Ta", "Ta", "Ta", "Ta", "Ta", "Ta", "Ta", "Ta", "Ta", "Ta", "Ta", "Ta", "Ta"], "cell": [[13.2208, 0.0, 0.0], [0.0, 13.2208, 0.0], [0.0, 0.0, 13.2208]], "positions": [[0.000457, 0.001355, 0.004553], [1.634221, 1.635119, 1.638317], [0.000457, 0.001355, 3.331187], [1.653089, 1.653987, 4.948801], [0.000457, 0.001355, 6.614953], [1.653089, 1.653987, 8.281105], [0.000457, 0.001355, 9.898719], [1.634221, 1.635119, 11.591589], [0.000457, 3.327989, 0.004553], [1.653089, 4.945603, 1.657185], [0.000457, 3.297341, 3.300539], [1.652533, 4.960533, 4.96373], [0.000457, 3.300114, 6.614953], [1.652533, 4.960533, 8.266176], [0.000457, 3.297341, 9.929367], [1.653089, 4.945603, 11.572721], [0.000457, 6.611755, 0.004553], [1.653089, 8.277907, 1.657185], [0.000457, 6.611755, 3.303311], [1.652533, 8.262978, 4.96373], [0.000457, 6.611755, 6.614953], [1.652533, 8.262978, 8.266176], [0.000457, 6.611755, 9.926594], [1.653089, 8.277907, 11.572721], [0.000457, 9.895521, 0.004553], [1.634221, 11.588391, 1.638317], [0.000457, 9.926169, 3.300539], [1.653089, 11.569524, 4.948801], [0.000457, 9.923397, 6.614953], [1.653089, 11.569524, 8.281105], [0.000457, 9.926169, 9.929367], [1.634221, 11.588391, 11.591589], [3.327091, 0.001355, 0.004553], [4.944705, 1.653987, 1.657185], [3.296443, 0.001355, 3.300539], [4.959634, 1.653431, 4.96373], [3.299216, 0.001355, 6.614953], [4.959634, 1.653431, 8.266176], [3.296443, 0.001355, 9.929367], [4.944705, 1.653987, 11.572721], [3.296443, 3.297341, 0.004553], [4.959634, 4.960533, 1.656628], [3.299642, 3.30054, 3.303738], [4.957819, 4.958717, 4.961915], [3.301288, 3.302186, 6.614953], [4.957819, 4.958717, 8.267991], [3.299642, 3.30054, 9.926168], [4.959634, 4.960533, 11.573277], [3.299216, 6.611755, 0.004553], [4.959634, 8.262978, 1.656628], [3.301288, 6.611755, 3.305384], [4.957819, 8.264794, 4.961915], [3.308998, 6.611755, 6.614953], [4.957819, 8.264794, 8.267991], [3.301288, 6.611755, 9.924522], [4.959634, 8.262978, 11.573277], [3.296443, 9.926169, 0.004553], [4.944705, 11.569524, 1.657185], [3.299642, 9.922971, 3.303738], [4.959634, 11.57008, 4.96373], [3.301288, 9.921324, 6.614953], [4.959634, 11.57008, 8.266176], [3.299642, 9.922971, 9.926168], [4.944705, 11.569524, 11.572721], [6.610857, 0.001355, 0.004553], [8.277009, 1.653987, 1.657185], [6.610857, 0.001355, 3.303311], [8.26208, 1.653431, 4.96373], [6.610857, 0.001355, 6.614953], [8.26208, 1.653431, 8.266176], [6.610857, 0.001355, 9.926594], [8.277009, 1.653987, 11.572721], [6.610857, 3.300114, 0.004553], [8.26208, 4.960533, 1.656628], [6.610857, 3.302186, 3.305384], [8.263895, 4.958717, 4.961915], [6.610857, 3.309896, 6.614953], [8.263895, 4.958717, 8.267991], [6.610857, 3.302186, 9.924522], [8.26208, 4.960533, 11.573277], [6.610857, 6.611755, 0.004553], [8.26208, 8.262978, 1.656628], [6.610857, 6.611755, 3.313093], [8.263895, 8.264794, 4.961915], [6.610857, 6.611755, 6.614953], [8.263895, 8.264794, 8.267991], [6.610857, 6.611755, 9.916812], [8.26208, 8.262978, 11.573277], [6.610857, 9.923397, 0.004553], [8.277009, 11.569524, 1.657185], [6.610857, 9.921324, 3.305384], [8.26208, 11.57008, 4.96373], [6.610857, 9.913615, 6.614953], [8.26208, 11.57008, 8.266176], [6.610857, 9.921324, 9.924522], [8.277009, 11.569524, 11.572721], [9.894623, 0.001355, 0.004553], [11.587493, 1.635119, 1.638317], [9.925271, 0.001355, 3.300539], [11.568625, 1.653987, 4.948801], [9.922499, 0.001355, 6.614953], [11.568625, 1.653987, 8.281105], [9.925271, 0.001355, 9.929367], [11.587493, 1.635119, 11.591589], [9.925271, 3.297341, 0.004553], [11.568625, 4.945603, 1.657185], [9.922072, 3.30054, 3.303738], [11.569182, 4.960533, 4.96373], [9.920426, 3.302186, 6.614953], [11.569182, 4.960533, 8.266176], [9.922072, 3.30054, 9.926168], [11.568625, 4.945603, 11.572721], [9.922499, 6.611755, 0.004553], [11.568625, 8.277907, 1.657185], [9.920426, 6.611755, 3.305384], [11.569182, 8.262978, 4.96373], [9.912717, 6.611755, 6.614953], [11.569182, 8.262978, 8.266176], [9.920426, 6.611755, 9.924522], [11.568625, 8.277907, 11.572721], [9.925271, 9.926169, 0.004553], [11.587493, 11.588391, 1.638317], [9.922072, 9.922971, 3.303738], [11.568625, 11.569524, 4.948801], [9.920426, 9.921324, 6.614953], [11.568625, 11.569524, 8.281105], [9.922072, 9.922971, 9.926168], [11.587493, 11.588391, 11.591589]]}, "relaxed_by_dft_angstrom": {"symbols": ["Rh", "Ta", "Ta", "Ta", "Ta", "Ta", "Ta", "Ta", "Ta", "Ta", "Ta", "Ta", "Ta", "Ta", "Ta", "Ta", "Ta", "Ta", "Ta", "Ta", "Ta", "Ta", "Ta", "Ta", "Ta", "Ta", "Ta", "Ta", "Ta", "Ta", "Ta", "Ta", "Ta", "Ta", "Ta", "Ta", "Ta", "Ta", "Ta", "Ta", "Ta", "Ta", "Ta", "Ta", "Ta", "Ta", "Ta", "Ta", "Ta", "Ta", "Ta", "Ta", "Ta", "Ta", "Ta", "Ta", "Ta", "Ta", "Ta", "Ta", "Ta", "Ta", "Ta", "Ta", "Ta", "Ta", "Ta", "Ta", "Ta", "Ta", "Ta", "Ta", "Ta", "Ta", "Ta", "Ta", "Ta", "Ta", "Ta", "Ta", "Ta", "Ta", "Ta", "Ta", "Ta", "Ta", "Ta", "Ta", "Ta", "Ta", "Ta", "Ta", "Ta", "Ta", "Ta", "Ta", "Ta", "Ta", "Ta", "Ta", "Ta", "Ta", "Ta", "Ta", "Ta", "Ta", "Ta", "Ta", "Ta", "Ta", "Ta", "Ta", "Ta", "Ta", "Ta", "Ta", "Ta", "Ta", "Ta", "Ta", "Ta", "Ta", "Ta", "Ta", "Ta", "Ta", "Ta", "Ta"], "cell": [[13.2208, 0.0, 0.0], [0.0, 13.2208, 0.0], [0.0, 0.0, 13.2208]], "positions": [[0.000457, 0.001355, 0.004553], [1.634221, 1.635119, 1.638317], [0.000457, 0.001355, 3.331187], [1.653089, 1.653987, 4.948801], [0.000457, 0.001355, 6.614953], [1.653089, 1.653987, 8.281105], [0.000457, 0.001355, 9.898719], [1.634221, 1.635119, 11.591589], [0.000457, 3.327989, 0.004553], [1.653089, 4.945603, 1.657185], [0.000457, 3.297341, 3.300539], [1.652533, 4.960532, 4.96373], [0.000457, 3.300114, 6.614953], [1.652533, 4.960532, 8.266176], [0.000457, 3.297341, 9.929367], [1.653089, 4.945603, 11.572721], [0.000457, 6.611755, 0.004553], [1.653089, 8.277907, 1.657185], [0.000457, 6.611755, 3.303311], [1.652533, 8.262978, 4.96373], [0.000457, 6.611755, 6.614953], [1.652533, 8.262978, 8.266176], [0.000457, 6.611755, 9.926594], [1.653089, 8.277907, 11.572721], [0.000457, 9.895521, 0.004553], [1.634221, 11.588391, 1.638317], [0.000457, 9.926169, 3.300539], [1.653089, 11.569523, 4.948801], [0.000457, 9.923397, 6.614953], [1.653089, 11.569523, 8.281105], [0.000457, 9.926169, 9.929367], [1.634221, 11.588391, 11.591589], [3.327091, 0.001355, 0.004553], [4.944705, 1.653987, 1.657185], [3.296443, 0.001355, 3.300539], [4.959634, 1.653431, 4.96373], [3.299216, 0.001355, 6.614953], [4.959634, 1.653431, 8.266176], [3.296443, 0.001355, 9.929367], [4.944705, 1.653987, 11.572721], [3.296443, 3.297341, 0.004553], [4.959634, 4.960532, 1.656628], [3.299642, 3.30054, 3.303738], [4.957819, 4.958717, 4.961915], [3.301288, 3.302186, 6.614953], [4.957819, 4.958717, 8.267991], [3.299642, 3.30054, 9.926168], [4.959634, 4.960532, 11.573277], [3.299216, 6.611755, 0.004553], [4.959634, 8.262978, 1.656628], [3.301288, 6.611755, 3.305384], [4.957819, 8.264793, 4.961915], [3.308998, 6.611755, 6.614953], [4.957819, 8.264793, 8.267991], [3.301288, 6.611755, 9.924522], [4.959634, 8.262978, 11.573277], [3.296443, 9.926169, 0.004553], [4.944705, 11.569523, 1.657185], [3.299642, 9.92297, 3.303738], [4.959634, 11.57008, 4.96373], [3.301288, 9.921324, 6.614953], [4.959634, 11.57008, 8.266176], [3.299642, 9.92297, 9.926168], [4.944705, 11.569523, 11.572721], [6.610857, 0.001355, 0.004553], [8.277009, 1.653987, 1.657185], [6.610857, 0.001355, 3.303311], [8.26208, 1.653431, 4.96373], [6.610857, 0.001355, 6.614953], [8.26208, 1.653431, 8.266176], [6.610857, 0.001355, 9.926594], [8.277009, 1.653987, 11.572721], [6.610857, 3.300114, 0.004553], [8.26208, 4.960532, 1.656628], [6.610857, 3.302186, 3.305384], [8.263895, 4.958717, 4.961915], [6.610857, 3.309896, 6.614953], [8.263895, 4.958717, 8.267991], [6.610857, 3.302186, 9.924522], [8.26208, 4.960532, 11.573277], [6.610857, 6.611755, 0.004553], [8.26208, 8.262978, 1.656628], [6.610857, 6.611755, 3.313093], [8.263895, 8.264793, 4.961915], [6.610857, 6.611755, 6.614953], [8.263895, 8.264793, 8.267991], [6.610857, 6.611755, 9.916812], [8.26208, 8.262978, 11.573277], [6.610857, 9.923397, 0.004553], [8.277009, 11.569523, 1.657185], [6.610857, 9.921324, 3.305384], [8.26208, 11.57008, 4.96373], [6.610857, 9.913615, 6.614953], [8.26208, 11.57008, 8.266176], [6.610857, 9.921324, 9.924522], [8.277009, 11.569523, 11.572721], [9.894623, 0.001355, 0.004553], [11.587493, 1.635119, 1.638317], [9.925271, 0.001355, 3.300539], [11.568625, 1.653987, 4.948801], [9.922499, 0.001355, 6.614953], [11.568625, 1.653987, 8.281105], [9.925271, 0.001355, 9.929367], [11.587493, 1.635119, 11.591589], [9.925271, 3.297341, 0.004553], [11.568625, 4.945603, 1.657185], [9.922072, 3.30054, 3.303738], [11.569182, 4.960532, 4.96373], [9.920426, 3.302186, 6.614953], [11.569182, 4.960532, 8.266176], [9.922072, 3.30054, 9.926168], [11.568625, 4.945603, 11.572721], [9.922499, 6.611755, 0.004553], [11.568625, 8.277907, 1.657185], [9.920426, 6.611755, 3.305384], [11.569182, 8.262978, 4.96373], [9.912717, 6.611755, 6.614953], [11.569182, 8.262978, 8.266176], [9.920426, 6.611755, 9.924522], [11.568625, 8.277907, 11.572721], [9.925271, 9.926169, 0.004553], [11.587493, 11.588391, 1.638317], [9.922072, 9.92297, 3.303738], [11.568625, 11.569523, 4.948801], [9.920426, 9.921324, 6.614953], [11.568625, 11.569523, 8.281105], [9.922072, 9.92297, 9.926168], [11.587493, 11.588391, 11.591589]]}}, {"cell": "clean Σ11(332) tilt boundary", "k_mesh": [4, 6, 1], "energy_eV": -795537.3763485311, "stress_GPa": [[-1.1712, 0.0, -0.0], [0.0, -0.2354, -0.0], [-0.0, -0.0, 0.5971]], "total_site_moment_bohr_magnetons": 0.0, "start_made_by": "relaxation in the learned potential PET-OMat", "start_angstrom": {"symbols": ["Ta", "Ta", "Ta", "Ta", "Ta", "Ta", "Ta", "Ta", "Ta", "Ta", "Ta", "Ta", "Ta", "Ta", "Ta", "Ta", "Ta", "Ta", "Ta", "Ta", "Ta", "Ta", "Ta", "Ta", "Ta", "Ta", "Ta", "Ta", "Ta", "Ta", "Ta", "Ta", "Ta", "Ta", "Ta", "Ta", "Ta", "Ta", "Ta", "Ta", "Ta", "Ta", "Ta", "Ta", "Ta", "Ta", "Ta", "Ta", "Ta", "Ta", "Ta", "Ta", "Ta", "Ta", "Ta", "Ta", "Ta", "Ta", "Ta", "Ta", "Ta", "Ta", "Ta", "Ta", "Ta", "Ta", "Ta", "Ta", "Ta", "Ta", "Ta", "Ta", "Ta", "Ta", "Ta", "Ta", "Ta", "Ta", "Ta", "Ta"], "cell": [[9.348517, -0.0, 0.0], [0.0, 5.481054, 0.0], [0.0, 0.0, 28.438871]], "positions": [[5.85317, 3.288017, 21.998238], [8.190299, 1.697845, 22.157247], [5.85317, 0.303761, 23.309575], [8.190299, 4.204985, 23.75922], [5.85317, 2.772866, 24.645534], [8.190299, 1.244891, 25.220324], [5.85317, 5.255271, 26.006333], [8.190299, 3.755041, 26.669525], [5.85317, 2.259734, 27.398179], [8.190299, 0.774273, 28.089296], [1.178911, 4.753083, 0.368578], [3.51604, 3.267622, 1.059695], [1.178911, 1.772315, 1.788349], [3.51604, 0.272085, 2.45154], [1.178911, 4.282465, 3.23755], [3.51604, 2.75449, 3.81234], [1.178911, 1.322371, 4.698653], [3.51604, 5.223596, 5.148298], [1.178911, 3.829511, 6.300626], [3.51604, 2.239339, 6.459635], [5.85317, 0.54749, 20.679071], [3.51604, 4.438372, 20.520062], [5.85317, 3.044288, 19.367734], [3.51604, 1.464458, 18.918089], [5.85317, 0.032339, 18.031776], [3.51604, 3.985418, 17.456985], [5.85317, 2.514744, 16.670976], [3.51604, 1.014514, 16.007784], [5.85317, 5.000261, 15.27913], [3.51604, 3.5148, 14.588013], [5.85317, 2.012556, 13.86986], [3.51604, 0.527095, 13.178743], [5.85317, 4.512842, 12.450089], [3.51604, 3.012612, 11.786898], [5.85317, 1.541938, 11.000888], [3.51604, 5.495017, 10.426098], [5.85317, 4.062898, 9.539785], [3.51604, 2.483068, 9.09014], [5.85317, 1.088984, 7.937812], [3.51604, 4.979866, 7.778803], [1.178911, 3.288017, 21.998238], [3.51604, 1.697845, 22.157247], [1.178911, 0.303761, 23.309575], [3.51604, 4.204985, 23.75922], [1.178911, 2.772866, 24.645534], [3.51604, 1.244891, 25.220324], [1.178911, 5.255271, 26.006333], [3.51604, 3.755041, 26.669525], [1.178911, 2.259734, 27.398179], [3.51604, 0.774273, 28.089296], [5.85317, 4.753083, 0.368578], [8.190299, 3.267622, 1.059695], [5.85317, 1.772315, 1.788349], [8.190299, 0.272085, 2.45154], [5.85317, 4.282465, 3.23755], [8.190299, 2.75449, 3.81234], [5.85317, 1.322371, 4.698653], [8.190299, 5.223596, 5.148298], [5.85317, 3.829511, 6.300626], [8.190299, 2.239339, 6.459635], [1.178911, 0.54749, 20.679071], [8.190299, 4.438372, 20.520062], [1.178911, 3.044288, 19.367734], [8.190299, 1.464458, 18.918089], [1.178911, 0.032339, 18.031776], [8.190299, 3.985418, 17.456985], [1.178911, 2.514744, 16.670976], [8.190299, 1.014514, 16.007784], [1.178911, 5.000261, 15.27913], [8.190299, 3.5148, 14.588013], [1.178911, 2.012556, 13.86986], [8.190299, 0.527095, 13.178743], [1.178911, 4.512842, 12.450089], [8.190299, 3.012612, 11.786898], [1.178911, 1.541938, 11.000888], [8.190299, 5.495017, 10.426098], [1.178911, 4.062898, 9.539785], [8.190299, 2.483068, 9.09014], [1.178911, 1.088984, 7.937812], [8.190299, 4.979866, 7.778803]]}, "relaxed_by_dft_angstrom": {"symbols": ["Ta", "Ta", "Ta", "Ta", "Ta", "Ta", "Ta", "Ta", "Ta", "Ta", "Ta", "Ta", "Ta", "Ta", "Ta", "Ta", "Ta", "Ta", "Ta", "Ta", "Ta", "Ta", "Ta", "Ta", "Ta", "Ta", "Ta", "Ta", "Ta", "Ta", "Ta", "Ta", "Ta", "Ta", "Ta", "Ta", "Ta", "Ta", "Ta", "Ta", "Ta", "Ta", "Ta", "Ta", "Ta", "Ta", "Ta", "Ta", "Ta", "Ta", "Ta", "Ta", "Ta", "Ta", "Ta", "Ta", "Ta", "Ta", "Ta", "Ta", "Ta", "Ta", "Ta", "Ta", "Ta", "Ta", "Ta", "Ta", "Ta", "Ta", "Ta", "Ta", "Ta", "Ta", "Ta", "Ta", "Ta", "Ta", "Ta", "Ta"], "cell": [[9.348517, 0.0, 0.0], [0.0, 5.481054, 0.0], [0.0, 0.0, 28.438871]], "positions": [[5.85317, 3.276907, 22.007312], [8.190299, 1.690925, 22.125969], [5.85317, 0.286751, 23.280063], [8.190299, 4.209502, 23.778379], [5.85317, 2.76092, 24.634595], [8.190299, 1.24872, 25.24678], [5.85317, 5.25203, 25.992654], [8.190299, 3.761861, 26.69059], [5.85317, 2.259478, 27.392755], [8.190299, 0.776285, 28.102519], [1.178911, 4.751072, 0.355355], [3.51604, 3.267878, 1.065118], [1.178911, 1.765496, 1.767283], [3.51604, 0.275326, 2.46522], [1.178911, 4.278636, 3.211094], [3.51604, 2.766436, 3.823278], [1.178911, 1.317854, 4.679494], [3.51604, 5.240605, 5.17781], [1.178911, 3.836431, 6.331905], [3.51604, 2.250449, 6.450561], [5.85317, 0.53638, 20.669997], [3.51604, 4.431452, 20.55134], [5.85317, 3.027278, 19.397246], [3.51604, 1.468975, 18.89893], [5.85317, 0.020393, 18.042714], [3.51604, 3.989247, 17.430529], [5.85317, 2.511503, 16.684655], [3.51604, 1.021334, 15.986719], [5.85317, 5.000005, 15.284554], [3.51604, 3.516812, 14.57479], [5.85317, 2.010545, 13.883083], [3.51604, 0.527351, 13.17332], [5.85317, 4.506023, 12.471155], [3.51604, 3.015853, 11.773218], [5.85317, 1.538109, 11.027344], [3.51604, 5.506963, 10.41516], [5.85317, 4.058381, 9.558944], [3.51604, 2.500078, 9.060628], [5.85317, 1.095904, 7.906533], [3.51604, 4.990976, 7.787877], [1.178911, 3.276907, 22.007312], [3.51604, 1.690925, 22.125969], [1.178911, 0.286751, 23.280063], [3.51604, 4.209502, 23.778379], [1.178911, 2.76092, 24.634595], [3.51604, 1.24872, 25.24678], [1.178911, 5.25203, 25.992654], [3.51604, 3.761861, 26.69059], [1.178911, 2.259478, 27.392755], [3.51604, 0.776285, 28.102519], [5.85317, 4.751072, 0.355355], [8.190299, 3.267878, 1.065118], [5.85317, 1.765496, 1.767283], [8.190299, 0.275326, 2.46522], [5.85317, 4.278636, 3.211094], [8.190299, 2.766436, 3.823278], [5.85317, 1.317854, 4.679494], [8.190299, 5.240605, 5.17781], [5.85317, 3.836431, 6.331905], [8.190299, 2.250449, 6.450561], [1.178911, 0.53638, 20.669997], [8.190299, 4.431452, 20.55134], [1.178911, 3.027278, 19.397246], [8.190299, 1.468975, 18.89893], [1.178911, 0.020393, 18.042714], [8.190299, 3.989247, 17.430529], [1.178911, 2.511503, 16.684655], [8.190299, 1.021334, 15.986719], [1.178911, 5.000005, 15.284554], [8.190299, 3.516812, 14.57479], [1.178911, 2.010545, 13.883083], [8.190299, 0.527351, 13.17332], [1.178911, 4.506023, 12.471155], [8.190299, 3.015853, 11.773218], [1.178911, 1.538109, 11.027344], [8.190299, 5.506963, 10.41516], [1.178911, 4.058381, 9.558944], [8.190299, 2.500078, 9.060628], [1.178911, 1.095904, 7.906533], [8.190299, 4.990976, 7.787877]]}}, {"cell": "Σ11(332) tilt boundary with one Rh", "site": "in place of one Ta, 0.1 Å from site 1, with like sites only 3.05 Å apart, 12 neighbours at 2.59–3.26 Å and the next at 4.32", "energy_from_the_grain_eV": -0.059, "k_mesh": [4, 6, 1], "energy_eV": -792009.8247498862, "stress_GPa": [[-0.5581, -0.0, -0.0], [-0.0, 0.5722, -0.003], [-0.0, -0.003, 1.4766]], "total_site_moment_bohr_magnetons": 0.0, "start_made_by": "relaxation in the learned potential PET-OMat", "start_angstrom": {"symbols": ["Ta", "Ta", "Ta", "Ta", "Ta", "Ta", "Ta", "Ta", "Ta", "Ta", "Ta", "Ta", "Ta", "Ta", "Ta", "Ta", "Ta", "Ta", "Ta", "Ta", "Ta", "Ta", "Ta", "Ta", "Ta", "Ta", "Ta", "Ta", "Ta", "Ta", "Ta", "Ta", "Ta", "Ta", "Ta", "Ta", "Ta", "Ta", "Ta", "Ta", "Ta", "Ta", "Ta", "Ta", "Ta", "Ta", "Ta", "Ta", "Ta", "Ta", "Ta", "Ta", "Ta", "Ta", "Ta", "Ta", "Ta", "Ta", "Ta", "Rh", "Ta", "Ta", "Ta", "Ta", "Ta", "Ta", "Ta", "Ta", "Ta", "Ta", "Ta", "Ta", "Ta", "Ta", "Ta", "Ta", "Ta", "Ta", "Ta", "Ta"], "cell": [[9.348517, 0.0, 0.0], [0.0, 5.481054, 0.0], [0.0, 0.0, 28.438871]], "positions": [[5.855783, 3.221602, 21.98292], [8.193999, 1.632657, 22.207077], [5.857533, 0.210351, 23.258815], [8.193999, 4.146652, 23.810675], [5.856712, 2.684719, 24.628779], [8.193999, 1.184408, 25.274789], [5.858247, 5.177006, 25.997057], [8.193999, 3.691606, 26.711467], [5.858335, 2.18344, 27.410698], [8.193999, 0.69974, 28.123327], [1.182912, 4.677046, 0.375633], [3.51974, 3.184748, 1.08151], [1.171716, 1.693139, 1.800129], [3.51974, 0.190683, 2.471569], [1.171788, 4.193131, 3.252257], [3.51974, 2.663451, 3.822145], [1.193285, 1.225576, 4.729237], [3.51974, 5.145342, 5.166971], [1.074262, 3.751311, 6.420352], [3.51974, 2.241899, 6.425681], [5.856471, 0.583187, 20.641785], [3.51974, 4.47422, 20.622825], [5.858131, 3.112106, 19.368905], [3.51974, 1.54206, 18.925498], [5.857218, 0.10363, 18.019318], [3.51974, 4.057266, 17.435996], [5.857859, 2.59096, 16.665298], [3.51974, 1.09413, 15.984151], [5.859629, 5.080105, 15.270393], [3.51974, 3.594164, 14.564541], [5.860217, 2.090162, 13.868048], [3.51974, 0.606987, 13.159532], [5.860411, 4.58698, 12.461887], [3.51974, 3.10058, 11.752843], [5.8718, 1.619324, 11.025857], [3.51974, 5.59697, 10.388307], [5.87049, 4.12389, 9.563784], [3.51974, 2.576423, 9.024742], [5.846466, 1.165714, 7.993806], [3.51974, 5.054092, 7.756671], [1.183697, 3.221602, 21.98292], [3.51974, 1.629253, 22.211554], [1.181947, 0.210351, 23.258815], [3.51974, 4.145745, 23.810467], [1.182769, 2.684719, 24.628779], [3.51974, 1.182209, 25.27627], [1.181233, 5.177006, 25.997057], [3.51974, 3.690498, 26.711246], [1.181145, 2.18344, 27.410698], [3.51974, 0.69775, 28.121611], [5.856569, 4.677046, 0.375633], [8.193999, 3.183787, 1.08923], [5.867764, 1.693139, 1.800129], [8.193999, 0.193335, 2.487501], [5.867693, 4.193131, 3.252257], [8.193999, 2.688475, 3.859144], [5.846196, 1.225576, 4.729237], [8.193999, 5.185381, 5.153078], [5.965219, 3.751311, 6.420352], [8.193999, 2.179579, 6.397808], [1.18301, 0.583187, 20.641785], [8.193999, 4.475537, 20.625561], [1.18135, 3.112106, 19.368905], [8.193999, 1.541288, 18.92375], [1.182262, 0.10363, 18.019318], [8.193999, 4.058563, 17.43415], [1.181622, 2.59096, 16.665298], [8.193999, 1.096788, 15.981501], [1.179852, 5.080105, 15.270393], [8.193999, 3.596662, 14.558071], [1.179263, 2.090162, 13.868048], [8.193999, 0.612445, 13.147747], [1.179069, 4.58698, 12.461887], [8.193999, 3.10322, 11.724875], [1.16768, 1.619324, 11.025857], [8.193999, 5.609047, 10.345138], [1.168991, 4.12389, 9.563784], [8.193999, 2.622428, 8.941754], [1.193015, 1.165714, 7.993806], [8.193999, 5.121497, 7.725932]]}, "relaxed_by_dft_angstrom": {"symbols": ["Ta", "Ta", "Ta", "Ta", "Ta", "Ta", "Ta", "Ta", "Ta", "Ta", "Ta", "Ta", "Ta", "Ta", "Ta", "Ta", "Ta", "Ta", "Ta", "Ta", "Ta", "Ta", "Ta", "Ta", "Ta", "Ta", "Ta", "Ta", "Ta", "Ta", "Ta", "Ta", "Ta", "Ta", "Ta", "Ta", "Ta", "Ta", "Ta", "Ta", "Ta", "Ta", "Ta", "Ta", "Ta", "Ta", "Ta", "Ta", "Ta", "Ta", "Ta", "Ta", "Ta", "Ta", "Ta", "Ta", "Ta", "Ta", "Ta", "Rh", "Ta", "Ta", "Ta", "Ta", "Ta", "Ta", "Ta", "Ta", "Ta", "Ta", "Ta", "Ta", "Ta", "Ta", "Ta", "Ta", "Ta", "Ta", "Ta", "Ta"], "cell": [[9.348517, 0.0, 0.0], [0.0, 5.481054, 0.0], [0.0, 0.0, 28.438871]], "positions": [[5.859096, 3.274353, 22.008212], [8.193999, 1.681797, 22.157038], [5.85364, 0.274433, 23.285308], [8.193999, 4.19748, 23.802421], [5.854491, 2.747735, 24.645634], [8.193999, 1.238522, 25.267921], [5.856258, 5.238379, 26.011541], [8.193999, 3.751499, 26.711403], [5.852744, 2.251795, 27.421188], [8.193999, 0.766458, 28.112151], [1.185338, 4.747848, 0.384226], [3.51974, 3.256371, 1.110566], [1.175265, 1.760944, 1.81328], [3.51974, 0.261617, 2.508194], [1.173843, 4.246447, 3.263076], [3.51974, 2.731638, 3.875388], [1.193315, 1.262171, 4.708722], [3.51974, 5.215138, 5.218237], [1.082865, 3.792729, 6.3349], [3.51974, 2.31548, 6.491026], [5.85742, 0.55785, 20.668528], [3.51974, 4.449306, 20.577309], [5.856646, 3.048389, 19.39284], [3.51974, 1.481887, 18.897064], [5.85844, 0.037793, 18.035391], [3.51974, 4.003221, 17.424489], [5.857634, 2.527844, 16.675197], [3.51974, 1.037372, 15.979588], [5.86172, 5.0191, 15.271769], [3.51974, 3.536637, 14.56777], [5.862486, 2.034894, 13.86651], [3.51974, 0.548227, 13.162706], [5.865332, 4.530626, 12.453611], [3.51974, 3.033089, 11.774129], [5.869725, 1.562782, 11.000914], [3.51974, 5.515887, 10.420912], [5.87241, 4.060129, 9.519647], [3.51974, 2.487746, 9.08253], [5.869672, 1.109946, 7.901335], [3.51974, 5.025449, 7.818339], [1.180385, 3.274353, 22.008212], [3.51974, 1.687324, 22.154013], [1.185841, 0.274433, 23.285308], [3.51974, 4.200105, 23.805511], [1.184989, 2.747735, 24.645634], [3.51974, 1.23941, 25.276026], [1.183222, 5.238379, 26.011541], [3.51974, 3.754681, 26.718273], [1.186736, 2.251795, 27.421188], [3.51974, 0.766726, 28.139202], [5.854142, 4.747848, 0.384226], [8.193999, 3.252135, 1.087835], [5.864216, 1.760944, 1.81328], [8.193999, 0.255326, 2.489686], [5.865638, 4.246447, 3.263076], [8.193999, 2.742641, 3.856412], [5.846165, 1.262171, 4.708722], [8.193999, 5.219143, 5.146644], [5.956616, 3.792729, 6.3349], [8.193999, 2.199255, 6.386758], [1.18206, 0.55785, 20.668528], [8.193999, 4.448005, 20.566967], [1.182834, 3.048389, 19.39284], [8.193999, 1.485663, 18.902583], [1.181041, 0.037793, 18.035391], [8.193999, 4.000452, 17.422688], [1.181847, 2.527844, 16.675197], [8.193999, 1.040987, 15.97761], [1.177761, 5.0191, 15.271769], [8.193999, 3.540606, 14.557016], [1.176994, 2.034894, 13.86651], [8.193999, 0.554589, 13.14806], [1.174149, 4.530626, 12.453611], [8.193999, 3.036153, 11.724433], [1.169756, 1.562782, 11.000914], [8.193999, 5.543712, 10.356056], [1.167071, 4.060129, 9.519647], [8.193999, 2.533002, 8.954149], [1.169809, 1.109946, 7.901335], [8.193999, 5.031216, 7.753861]]}}, {"cell": "Σ11(332) tilt boundary with one Rh", "site": "in place of one Ta, with the grains slid, 14 neighbours at 2.81–3.34 Å and the next at 4.60", "energy_from_the_grain_eV": 0.186, "k_mesh": [4, 6, 1], "energy_eV": -792009.5864043182, "stress_GPa": [[-0.4121, -0.0, -0.0], [-0.0, 0.55, 0.1533], [-0.0, 0.1533, 1.2609]], "total_site_moment_bohr_magnetons": 0.0, "start_made_by": "relaxation in the learned potential PET-OMat", "start_angstrom": {"symbols": ["Ta", "Ta", "Ta", "Rh", "Ta", "Ta", "Ta", "Ta", "Ta", "Ta", "Ta", "Ta", "Ta", "Ta", "Ta", "Ta", "Ta", "Ta", "Ta", "Ta", "Ta", "Ta", "Ta", "Ta", "Ta", "Ta", "Ta", "Ta", "Ta", "Ta", "Ta", "Ta", "Ta", "Ta", "Ta", "Ta", "Ta", "Ta", "Ta", "Ta", "Ta", "Ta", "Ta", "Ta", "Ta", "Ta", "Ta", "Ta", "Ta", "Ta", "Ta", "Ta", "Ta", "Ta", "Ta", "Ta", "Ta", "Ta", "Ta", "Ta", "Ta", "Ta", "Ta", "Ta", "Ta", "Ta", "Ta", "Ta", "Ta", "Ta", "Ta", "Ta", "Ta", "Ta", "Ta", "Ta", "Ta", "Ta", "Ta", "Ta"], "cell": [[9.348517, 0.0, 0.0], [0.0, 5.481054, 0.0], [0.0, 0.0, 28.438871]], "positions": [[5.849877, 2.468504, 21.75328], [8.193994, 1.029478, 22.396886], [5.886571, -0.518085, 23.120694], [8.193994, 3.500976, 23.846654], [5.881545, 1.997319, 24.523958], [8.193994, 0.483773, 25.246204], [5.845358, 4.521948, 25.945918], [8.193994, 3.023501, 26.611506], [5.866612, 1.548632, 27.36823], [8.193994, 0.039672, 27.982673], [1.174263, 4.070867, 0.381724], [3.519736, 2.506831, 0.888189], [1.182477, 1.097851, 1.962229], [3.519736, -0.47945, 2.21202], [1.181271, 3.812814, 3.600824], [3.519736, 2.234879, 3.531323], [1.18263, 1.30715, 5.240918], [3.519736, 5.219995, 4.857025], [1.18285, 4.285547, 6.760891], [3.519736, 2.754483, 6.153858], [5.868576, -0.017808, 20.38559], [3.519736, 3.96371, 21.031572], [5.865521, 2.983581, 19.073688], [3.519736, 1.441445, 19.503425], [5.860382, 0.505183, 17.7374], [3.519736, 4.414032, 17.942364], [5.859316, 3.325664, 16.421228], [3.519736, 1.737477, 16.302681], [5.854627, 5.837558, 15.100699], [3.519736, 4.240458, 14.666228], [5.857093, 2.812296, 13.777868], [3.519736, 1.27019, 13.204784], [5.857445, 5.276935, 12.428011], [3.519736, 3.777851, 11.737487], [5.857353, 2.274623, 11.044543], [3.519736, 6.280524, 10.316372], [5.857124, 4.757365, 9.626479], [3.519736, 3.290134, 8.885195], [5.856916, 1.780421, 8.153813], [3.519736, 5.761879, 7.53147], [1.189595, 2.468504, 21.75328], [3.519736, 0.991451, 22.39722], [1.152901, -0.518085, 23.120694], [3.519736, 3.506967, 23.846736], [1.157927, 1.997319, 24.523958], [3.519736, 0.527981, 25.241813], [1.194113, 4.521948, 25.945918], [3.519736, 3.020666, 26.629835], [1.17286, 1.548632, 27.36823], [3.519736, 0.032459, 28.001444], [5.865209, 4.070867, 0.381724], [8.193994, 2.510945, 0.889207], [5.856995, 1.097851, 1.962229], [8.193994, -0.47825, 2.212331], [5.8582, 3.812814, 3.600824], [8.193994, 2.23272, 3.533851], [5.856842, 1.30715, 5.240918], [8.193994, 5.218964, 4.859903], [5.856622, 4.285547, 6.760891], [8.193994, 2.75386, 6.155999], [1.170896, -0.017808, 20.38559], [8.193994, 3.963887, 21.046227], [1.173951, 2.983581, 19.073688], [8.193994, 1.436705, 19.546655], [1.17909, 0.505183, 17.7374], [8.193994, 4.405008, 17.984685], [1.180156, 3.325664, 16.421228], [8.193994, 1.740108, 16.326759], [1.184844, 5.837558, 15.100699], [8.193994, 4.24663, 14.67976], [1.182379, 2.812296, 13.777868], [8.193994, 1.271176, 13.208883], [1.182027, 5.276935, 12.428011], [8.193994, 3.777833, 11.741448], [1.182119, 2.274623, 11.044543], [8.193994, 6.2803, 10.31885], [1.182348, 4.757365, 9.626479], [8.193994, 3.289659, 8.886611], [1.182556, 1.780421, 8.153813], [8.193994, 5.761116, 7.53296]]}, "relaxed_by_dft_angstrom": {"symbols": ["Ta", "Ta", "Ta", "Rh", "Ta", "Ta", "Ta", "Ta", "Ta", "Ta", "Ta", "Ta", "Ta", "Ta", "Ta", "Ta", "Ta", "Ta", "Ta", "Ta", "Ta", "Ta", "Ta", "Ta", "Ta", "Ta", "Ta", "Ta", "Ta", "Ta", "Ta", "Ta", "Ta", "Ta", "Ta", "Ta", "Ta", "Ta", "Ta", "Ta", "Ta", "Ta", "Ta", "Ta", "Ta", "Ta", "Ta", "Ta", "Ta", "Ta", "Ta", "Ta", "Ta", "Ta", "Ta", "Ta", "Ta", "Ta", "Ta", "Ta", "Ta", "Ta", "Ta", "Ta", "Ta", "Ta", "Ta", "Ta", "Ta", "Ta", "Ta", "Ta", "Ta", "Ta", "Ta", "Ta", "Ta", "Ta", "Ta", "Ta"], "cell": [[9.348517, 0.0, 0.0], [0.0, 5.481054, 0.0], [0.0, 0.0, 28.438871]], "positions": [[5.844626, 2.497238, 21.734241], [8.193994, 1.05974, 22.441873], [5.879977, -0.487212, 23.144523], [8.193994, 3.501037, 23.82605], [5.882115, 2.01875, 24.521562], [8.193994, 0.484686, 25.234289], [5.838188, 4.523197, 25.942334], [8.193994, 3.012101, 26.6013], [5.867545, 1.540282, 27.3502], [8.193994, 0.024468, 27.972949], [1.179203, 4.052484, 0.381926], [3.519736, 2.507891, 0.912322], [1.182634, 1.096337, 2.030879], [3.519736, -0.488691, 2.188144], [1.180122, 3.830245, 3.616224], [3.519736, 2.242586, 3.525096], [1.181512, 1.318831, 5.28314], [3.519736, 5.231369, 4.798143], [1.18258, 4.283655, 6.759895], [3.519736, 2.764516, 6.151408], [5.872764, 0.007162, 20.393046], [3.519736, 3.985646, 21.008878], [5.862831, 3.006578, 19.03362], [3.519736, 1.457834, 19.519242], [5.867309, 0.527191, 17.749996], [3.519736, 4.441628, 17.874946], [5.864502, 3.292982, 16.419485], [3.519736, 1.703907, 16.319441], [5.847987, 5.786458, 15.137732], [3.519736, 4.214701, 14.648495], [5.858739, 2.775347, 13.788974], [3.519736, 1.256824, 13.177703], [5.858359, 5.261916, 12.427127], [3.519736, 3.77078, 11.728409], [5.857615, 2.268609, 11.02723], [3.519736, 6.265373, 10.315405], [5.857887, 4.75968, 9.621636], [3.519736, 3.275061, 8.913016], [5.857345, 1.773058, 8.20611], [3.519736, 5.760084, 7.511523], [1.194845, 2.497238, 21.734241], [3.519736, 1.012443, 22.434886], [1.159495, -0.487212, 23.144523], [3.519736, 3.51465, 23.833775], [1.157357, 2.01875, 24.521562], [3.519736, 0.536238, 25.22227], [1.201284, 4.523197, 25.942334], [3.519736, 3.02327, 26.62181], [1.171927, 1.540282, 27.3502], [3.519736, 0.038802, 28.003361], [5.860269, 4.052484, 0.381926], [8.193994, 2.502356, 0.901721], [5.856837, 1.096337, 2.030879], [8.193994, -0.489144, 2.178525], [5.85935, 3.830245, 3.616224], [8.193994, 2.248146, 3.518708], [5.85796, 1.318831, 5.28314], [8.193994, 5.238219, 4.794696], [5.856892, 4.283655, 6.759895], [8.193994, 2.766287, 6.148894], [1.166708, 0.007162, 20.393046], [8.193994, 3.994096, 21.036338], [1.17664, 3.006578, 19.03362], [8.193994, 1.46215, 19.580056], [1.172162, 0.527191, 17.749996], [8.193994, 4.401715, 17.968368], [1.17497, 3.292982, 16.419485], [8.193994, 1.701253, 16.330179], [1.191485, 5.786458, 15.137732], [8.193994, 4.220786, 14.668298], [1.180732, 2.775347, 13.788974], [8.193994, 1.257535, 13.183143], [1.181112, 5.261916, 12.427127], [8.193994, 3.770778, 11.73407], [1.181857, 2.268609, 11.02723], [8.193994, 6.266021, 10.317899], [1.181585, 4.75968, 9.621636], [8.193994, 3.27527, 8.911408], [1.182127, 1.773058, 8.20611], [8.193994, 5.760765, 7.508263]]}}, {"cell": "clean Σ5(310) tilt boundary", "k_mesh": [3, 3, 2], "energy_eV": -1073966.1591123475, "stress_GPa": [[4.445, -0.6152, -0.0], [-0.6152, 2.4712, -0.0], [-0.0, -0.0, -0.3537]], "total_site_moment_bohr_magnetons": 0.0, "start_made_by": "relaxation in the learned potential PET-OMat", "start_angstrom": {"symbols": ["Ta", "Ta", "Ta", "Ta", "Ta", "Ta", "Ta", "Ta", "Ta", "Ta", "Ta", "Ta", "Ta", "Ta", "Ta", "Ta", "Ta", "Ta", "Ta", "Ta", "Ta", "Ta", "Ta", "Ta", "Ta", "Ta", "Ta", "Ta", "Ta", "Ta", "Ta", "Ta", "Ta", "Ta", "Ta", "Ta", "Ta", "Ta", "Ta", "Ta", "Ta", "Ta", "Ta", "Ta", "Ta", "Ta", "Ta", "Ta", "Ta", "Ta", "Ta", "Ta", "Ta", "Ta", "Ta", "Ta", "Ta", "Ta", "Ta", "Ta", "Ta", "Ta", "Ta", "Ta", "Ta", "Ta", "Ta", "Ta", "Ta", "Ta", "Ta", "Ta", "Ta", "Ta", "Ta", "Ta", "Ta", "Ta", "Ta", "Ta", "Ta", "Ta", "Ta", "Ta", "Ta", "Ta", "Ta", "Ta", "Ta", "Ta", "Ta", "Ta", "Ta", "Ta", "Ta", "Ta", "Ta", "Ta", "Ta", "Ta", "Ta", "Ta", "Ta", "Ta", "Ta", "Ta", "Ta", "Ta"], "cell": [[9.9156, 0.0, 0.0], [0.0, 10.45196, 0.0], [0.0, 0.0, 19.384134]], "positions": [[1.905677, 3.169323, 15.113275], [3.270764, 1.072866, 16.340495], [3.306898, 4.195458, 17.277204], [1.675744, 2.128927, 18.342843], [9.922451, 0.007897, 19.390489], [3.295758, 3.112848, 1.054], [1.664604, 1.046316, 2.11964], [1.700738, 4.168909, 3.056348], [3.065825, 2.072451, 4.283569], [1.079377, 0.556333, 13.975636], [4.097064, 3.685856, 12.748415], [2.480598, 1.582468, 11.811707], [2.502044, 4.741917, 10.746067], [0.833151, 2.620887, 9.698422], [2.469458, 0.499858, 8.650776], [2.490904, 3.659306, 7.585136], [0.874438, 1.555919, 6.648428], [3.892125, 4.685441, 5.421208], [3.558277, 8.395303, 15.113275], [4.923364, 6.298846, 16.340495], [4.959498, 9.421438, 17.277204], [3.328344, 7.354907, 18.342843], [1.659451, 5.233877, 19.390489], [4.948358, 8.338828, 1.054], [3.317204, 6.272296, 2.11964], [3.353338, 9.394889, 3.056348], [4.718425, 7.298431, 4.283569], [2.731977, 5.782313, 13.975636], [5.749664, 8.911836, 12.748415], [4.133198, 6.808448, 11.811707], [4.154644, 9.967897, 10.746067], [2.485751, 7.846867, 9.698422], [4.122058, 5.725838, 8.650776], [4.143504, 8.885286, 7.585136], [2.527038, 6.781899, 6.648428], [5.544725, 9.911421, 5.421208], [5.210877, 3.169323, 15.113275], [6.575964, 1.072866, 16.340495], [6.612098, 4.195458, 17.277204], [4.980944, 2.128927, 18.342843], [3.312051, 0.007897, 19.390489], [6.600958, 3.112848, 1.054], [4.969804, 1.046316, 2.11964], [5.005938, 4.168909, 3.056348], [6.371025, 2.072451, 4.283569], [4.384577, 0.556333, 13.975636], [7.402264, 3.685856, 12.748415], [5.785798, 1.582468, 11.811707], [5.807244, 4.741917, 10.746067], [4.138351, 2.620887, 9.698422], [5.774658, 0.499858, 8.650776], [5.796104, 3.659306, 7.585136], [4.179638, 1.555919, 6.648428], [7.197325, 4.685441, 5.421208], [6.863477, 8.395303, 15.113275], [8.228564, 6.298846, 16.340495], [8.264698, 9.421438, 17.277204], [6.633544, 7.354907, 18.342843], [4.964651, 5.233877, 19.390489], [8.253558, 8.338828, 1.054], [6.622404, 6.272296, 2.11964], [6.658538, 9.394889, 3.056348], [8.023625, 7.298431, 4.283569], [6.037177, 5.782313, 13.975636], [9.054864, 8.911836, 12.748415], [7.438398, 6.808448, 11.811707], [7.459844, 9.967897, 10.746067], [5.790951, 7.846867, 9.698422], [7.427258, 5.725838, 8.650776], [7.448704, 8.885286, 7.585136], [5.832238, 6.781899, 6.648428], [8.849925, 9.911421, 5.421208], [8.516077, 3.169323, 15.113275], [9.881164, 1.072866, 16.340495], [9.917298, 4.195458, 17.277204], [8.286144, 2.128927, 18.342843], [6.617251, 0.007897, 19.390489], [9.906158, 3.112848, 1.054], [8.275004, 1.046316, 2.11964], [8.311138, 4.168909, 3.056348], [9.676225, 2.072451, 4.283569], [7.689777, 0.556333, 13.975636], [0.791864, 3.685856, 12.748415], [9.090998, 1.582468, 11.811707], [9.112444, 4.741917, 10.746067], [7.443551, 2.620887, 9.698422], [9.079858, 0.499858, 8.650776], [9.101304, 3.659306, 7.585136], [7.484838, 1.555919, 6.648428], [0.586925, 4.685441, 5.421208], [0.253077, 8.395303, 15.113275], [1.618164, 6.298846, 16.340495], [1.654298, 9.421438, 17.277204], [0.023144, 7.354907, 18.342843], [8.269851, 5.233877, 19.390489], [1.643158, 8.338828, 1.054], [9.927604, 6.272296, 2.11964], [0.048138, 9.394889, 3.056348], [1.413225, 7.298431, 4.283569], [9.342377, 5.782313, 13.975636], [2.444464, 8.911836, 12.748415], [0.827998, 6.808448, 11.811707], [0.849444, 9.967897, 10.746067], [9.096151, 7.846867, 9.698422], [0.816858, 5.725838, 8.650776], [0.838304, 8.885286, 7.585136], [9.137438, 6.781899, 6.648428], [2.239525, 9.911421, 5.421208]]}, "relaxed_by_dft_angstrom": {"symbols": ["Ta", "Ta", "Ta", "Ta", "Ta", "Ta", "Ta", "Ta", "Ta", "Ta", "Ta", "Ta", "Ta", "Ta", "Ta", "Ta", "Ta", "Ta", "Ta", "Ta", "Ta", "Ta", "Ta", "Ta", "Ta", "Ta", "Ta", "Ta", "Ta", "Ta", "Ta", "Ta", "Ta", "Ta", "Ta", "Ta", "Ta", "Ta", "Ta", "Ta", "Ta", "Ta", "Ta", "Ta", "Ta", "Ta", "Ta", "Ta", "Ta", "Ta", "Ta", "Ta", "Ta", "Ta", "Ta", "Ta", "Ta", "Ta", "Ta", "Ta", "Ta", "Ta", "Ta", "Ta", "Ta", "Ta", "Ta", "Ta", "Ta", "Ta", "Ta", "Ta", "Ta", "Ta", "Ta", "Ta", "Ta", "Ta", "Ta", "Ta", "Ta", "Ta", "Ta", "Ta", "Ta", "Ta", "Ta", "Ta", "Ta", "Ta", "Ta", "Ta", "Ta", "Ta", "Ta", "Ta", "Ta", "Ta", "Ta", "Ta", "Ta", "Ta", "Ta", "Ta", "Ta", "Ta", "Ta", "Ta"], "cell": [[9.9156, 0.0, 0.0], [0.0, 10.45196, 0.0], [0.0, 0.0, 19.384134]], "positions": [[1.894236, 3.07881, 15.076923], [3.283706, 1.064273, 16.367725], [3.313852, 4.16955, 17.258926], [1.668382, 2.124021, 18.364263], [9.922451, 0.007897, 19.390489], [3.30312, 3.117753, 1.03258], [1.65765, 1.072225, 2.137918], [1.687796, 4.177501, 3.029118], [3.077266, 2.162964, 4.31992], [1.067936, 0.46582, 14.011987], [4.110006, 3.677263, 12.721185], [2.487552, 1.55656, 11.829985], [2.494682, 4.737011, 10.724647], [0.833151, 2.620887, 9.698422], [2.47682, 0.504763, 8.672196], [2.48395, 3.685215, 7.566859], [0.861496, 1.564511, 6.675658], [3.903566, 4.775954, 5.384856], [3.546836, 8.30479, 15.076923], [4.936306, 6.290253, 16.367725], [4.966452, 9.39553, 17.258926], [3.320982, 7.350001, 18.364263], [1.659451, 5.233877, 19.390489], [4.95572, 8.343733, 1.03258], [3.31025, 6.298205, 2.137918], [3.340396, 9.403481, 3.029118], [4.729866, 7.388944, 4.31992], [2.720536, 5.6918, 14.011987], [5.762606, 8.903243, 12.721185], [4.140152, 6.78254, 11.829985], [4.147282, 9.962991, 10.724647], [2.485751, 7.846867, 9.698422], [4.12942, 5.730743, 8.672196], [4.13655, 8.911195, 7.566859], [2.514096, 6.790491, 6.675658], [5.556166, 10.001934, 5.384856], [5.199436, 3.07881, 15.076923], [6.588906, 1.064273, 16.367725], [6.619052, 4.16955, 17.258926], [4.973582, 2.124021, 18.364263], [3.312051, 0.007897, 19.390489], [6.60832, 3.117753, 1.03258], [4.96285, 1.072225, 2.137918], [4.992996, 4.177501, 3.029118], [6.382466, 2.162964, 4.31992], [4.373136, 0.46582, 14.011987], [7.415206, 3.677263, 12.721185], [5.792752, 1.55656, 11.829985], [5.799882, 4.737011, 10.724647], [4.138351, 2.620887, 9.698422], [5.78202, 0.504763, 8.672196], [5.78915, 3.685215, 7.566859], [4.166696, 1.564511, 6.675658], [7.208766, 4.775954, 5.384856], [6.852036, 8.30479, 15.076923], [8.241506, 6.290253, 16.367725], [8.271652, 9.39553, 17.258926], [6.626182, 7.350001, 18.364263], [4.964651, 5.233877, 19.390489], [8.26092, 8.343733, 1.03258], [6.61545, 6.298205, 2.137918], [6.645596, 9.403481, 3.029118], [8.035066, 7.388944, 4.31992], [6.025736, 5.6918, 14.011987], [9.067806, 8.903243, 12.721185], [7.445352, 6.78254, 11.829985], [7.452482, 9.962991, 10.724647], [5.790951, 7.846867, 9.698422], [7.43462, 5.730743, 8.672196], [7.44175, 8.911195, 7.566859], [5.819296, 6.790491, 6.675658], [8.861366, 10.001934, 5.384856], [8.504636, 3.07881, 15.076923], [9.894106, 1.064273, 16.367725], [9.924252, 4.16955, 17.258926], [8.278782, 2.124021, 18.364263], [6.617251, 0.007897, 19.390489], [9.91352, 3.117753, 1.03258], [8.26805, 1.072225, 2.137918], [8.298196, 4.177501, 3.029118], [9.687666, 2.162964, 4.31992], [7.678336, 0.46582, 14.011987], [0.804806, 3.677263, 12.721185], [9.097952, 1.55656, 11.829985], [9.105082, 4.737011, 10.724647], [7.443551, 2.620887, 9.698422], [9.08722, 0.504763, 8.672196], [9.09435, 3.685215, 7.566859], [7.471896, 1.564511, 6.675658], [0.598366, 4.775954, 5.384856], [0.241636, 8.30479, 15.076923], [1.631106, 6.290253, 16.367725], [1.661252, 9.39553, 17.258926], [0.015782, 7.350001, 18.364263], [8.269851, 5.233877, 19.390489], [1.65052, 8.343733, 1.03258], [9.92065, 6.298205, 2.137918], [0.035196, 9.403481, 3.029118], [1.424666, 7.388944, 4.31992], [9.330936, 5.6918, 14.011987], [2.457406, 8.903243, 12.721185], [0.834952, 6.78254, 11.829985], [0.842082, 9.962991, 10.724647], [9.096151, 7.846867, 9.698422], [0.82422, 5.730743, 8.672196], [0.83135, 8.911195, 7.566859], [9.124496, 6.790491, 6.675658], [2.250966, 10.001934, 5.384856]]}}, {"cell": "Σ5(310) tilt boundary with one Rh", "site": "in place of one Ta, 0.1 Å from site 2, 6 neighbours at 2.60–2.77 Å and the next at 3.12", "energy_from_the_grain_eV": -0.165, "k_mesh": [3, 3, 2], "energy_eV": -1070438.717391491, "stress_GPa": [[4.4058, -0.4169, 0.1521], [-0.4169, 2.6734, -0.0045], [0.1521, -0.0045, 0.2778]], "total_site_moment_bohr_magnetons": 0.0, "start_made_by": "relaxation in the learned potential PET-OMat", "start_angstrom": {"symbols": ["Ta", "Ta", "Ta", "Ta", "Ta", "Ta", "Ta", "Ta", "Ta", "Ta", "Ta", "Ta", "Ta", "Ta", "Ta", "Ta", "Rh", "Ta", "Ta", "Ta", "Ta", "Ta", "Ta", "Ta", "Ta", "Ta", "Ta", "Ta", "Ta", "Ta", "Ta", "Ta", "Ta", "Ta", "Ta", "Ta", "Ta", "Ta", "Ta", "Ta", "Ta", "Ta", "Ta", "Ta", "Ta", "Ta", "Ta", "Ta", "Ta", "Ta", "Ta", "Ta", "Ta", "Ta", "Ta", "Ta", "Ta", "Ta", "Ta", "Ta", "Ta", "Ta", "Ta", "Ta", "Ta", "Ta", "Ta", "Ta", "Ta", "Ta", "Ta", "Ta", "Ta", "Ta", "Ta", "Ta", "Ta", "Ta", "Ta", "Ta", "Ta", "Ta", "Ta", "Ta", "Ta", "Ta", "Ta", "Ta", "Ta", "Ta", "Ta", "Ta", "Ta", "Ta", "Ta", "Ta", "Ta", "Ta", "Ta", "Ta", "Ta", "Ta", "Ta", "Ta", "Ta", "Ta", "Ta", "Ta"], "cell": [[9.9156, 0.0, 0.0], [0.0, 10.45196, 0.0], [0.0, 0.0, 19.384134]], "positions": [[1.894778, 3.088901, 15.079467], [3.287936, 1.068411, 16.371599], [3.319233, 4.168128, 17.268871], [1.673843, 2.123414, 18.375611], [9.925215, 0.004862, 19.397784], [3.314275, 3.119953, 1.035837], [1.683572, 1.06156, 2.158139], [1.694735, 4.184656, 3.035182], [3.093004, 2.200893, 4.310205], [1.067369, 0.471429, 14.015304], [4.106017, 3.681249, 12.721102], [2.491082, 1.551273, 11.823757], [2.488267, 4.734564, 10.710625], [0.825721, 2.63789, 9.73946], [2.480513, 0.50337, 8.680522], [2.431658, 3.631604, 7.531001], [0.813096, 1.611929, 6.786832], [3.945751, 4.758077, 5.415849], [3.549559, 8.31081, 15.082766], [4.941779, 6.291159, 16.375516], [4.969854, 9.397173, 17.268975], [3.326362, 7.3531, 18.377311], [1.662768, 5.237954, 19.408541], [4.949349, 8.345059, 1.052082], [3.308005, 6.313301, 2.153681], [3.355478, 9.393909, 3.102377], [4.808366, 7.35732, 4.295416], [2.71413, 5.705732, 14.01266], [5.759704, 8.902189, 12.721388], [4.132017, 6.782404, 11.817948], [4.145034, 9.963151, 10.718181], [2.481344, 7.861684, 9.683782], [4.10637, 5.724211, 8.660194], [4.100091, 8.929518, 7.543311], [2.503385, 6.771466, 6.6597], [5.609257, 10.000754, 5.396932], [5.207344, 3.08179, 15.077139], [6.593311, 1.065903, 16.374025], [6.626116, 4.168498, 17.266214], [4.980217, 2.122429, 18.371421], [3.317298, 0.007421, 19.397471], [6.626422, 3.114264, 1.05167], [4.965771, 1.064894, 2.14831], [4.998179, 4.189472, 3.027164], [6.372005, 2.184498, 4.329579], [4.373282, 0.470662, 14.013698], [7.411248, 3.678853, 12.724928], [5.789943, 1.55736, 11.832108], [5.789563, 4.737665, 10.726012], [4.120603, 2.616282, 9.68899], [5.783199, 0.50464, 8.663331], [5.780227, 3.668047, 7.564707], [4.164439, 1.541911, 6.66806], [7.171309, 4.814294, 5.395119], [6.850733, 8.309691, 15.080879], [8.246872, 6.292269, 16.369741], [8.27615, 9.393939, 17.264341], [6.632433, 7.347932, 18.369924], [4.973021, 5.233843, 19.396567], [8.264993, 8.337868, 1.031227], [6.643289, 6.280322, 2.135742], [6.649173, 9.40314, 3.023835], [8.035667, 7.388192, 4.321814], [6.020645, 5.699755, 14.011873], [9.06449, 8.902516, 12.724046], [7.442934, 6.784518, 11.82569], [7.449764, 9.965817, 10.723405], [5.779965, 7.849035, 9.696725], [7.423207, 5.729911, 8.676869], [7.445855, 8.919889, 7.578189], [5.802862, 6.806822, 6.694533], [8.861089, 9.95564, 5.385152], [8.512535, 3.081448, 15.080654], [9.900137, 1.066219, 16.376961], [9.928267, 4.171111, 17.269786], [8.285312, 2.123736, 18.377438], [6.622552, 0.00847, 19.404303], [9.918235, 3.110219, 1.058753], [8.270565, 1.084603, 2.164858], [8.33138, 4.127196, 3.083483], [9.876015, 2.08721, 4.374438], [7.67749, 0.471481, 14.011986], [0.803478, 3.676694, 12.718824], [9.092222, 1.555194, 11.824424], [9.093272, 4.737523, 10.717433], [7.441019, 2.623558, 9.694064], [9.101523, 0.528236, 8.651378], [9.068998, 3.700503, 7.569669], [7.482937, 1.568853, 6.658919], [0.578728, 4.792178, 5.369331], [0.253365, 8.305366, 15.076622], [1.636949, 6.291791, 16.378728], [1.665774, 9.396704, 17.268774], [0.021342, 7.350748, 18.375688], [8.27976, 5.229472, 19.401521], [1.667911, 8.3489, 1.054778], [9.921025, 6.292498, 2.160085], [0.029355, 9.440328, 3.034566], [1.383643, 7.472137, 4.345116], [9.340693, 5.694047, 14.015539], [2.453894, 8.900005, 12.724195], [0.828944, 6.785859, 11.819849], [0.838732, 9.971988, 10.715258], [9.092806, 7.863639, 9.694089], [0.819375, 5.709622, 8.661217], [0.839674, 8.900232, 7.561473], [9.118829, 6.787191, 6.683364], [2.109698, 10.163154, 5.409688]]}, "relaxed_by_dft_angstrom": {"symbols": ["Ta", "Ta", "Ta", "Ta", "Ta", "Ta", "Ta", "Ta", "Ta", "Ta", "Ta", "Ta", "Ta", "Ta", "Ta", "Ta", "Rh", "Ta", "Ta", "Ta", "Ta", "Ta", "Ta", "Ta", "Ta", "Ta", "Ta", "Ta", "Ta", "Ta", "Ta", "Ta", "Ta", "Ta", "Ta", "Ta", "Ta", "Ta", "Ta", "Ta", "Ta", "Ta", "Ta", "Ta", "Ta", "Ta", "Ta", "Ta", "Ta", "Ta", "Ta", "Ta", "Ta", "Ta", "Ta", "Ta", "Ta", "Ta", "Ta", "Ta", "Ta", "Ta", "Ta", "Ta", "Ta", "Ta", "Ta", "Ta", "Ta", "Ta", "Ta", "Ta", "Ta", "Ta", "Ta", "Ta", "Ta", "Ta", "Ta", "Ta", "Ta", "Ta", "Ta", "Ta", "Ta", "Ta", "Ta", "Ta", "Ta", "Ta", "Ta", "Ta", "Ta", "Ta", "Ta", "Ta", "Ta", "Ta", "Ta", "Ta", "Ta", "Ta", "Ta", "Ta", "Ta", "Ta", "Ta", "Ta"], "cell": [[9.9156, 0.0, 0.0], [0.0, 10.45196, 0.0], [0.0, 0.0, 19.384134]], "positions": [[1.797271, 3.158864, 15.129035], [3.270746, 1.084512, 16.326102], [3.323001, 4.177898, 17.283063], [1.708049, 2.140521, 18.375708], [9.956651, 0.017364, 19.400374], [3.319778, 3.12751, 1.055192], [1.726552, 1.068513, 2.145981], [1.748023, 4.187164, 3.120628], [3.273309, 2.092572, 4.20645], [0.913306, 0.538584, 13.975967], [4.082328, 3.675442, 12.715278], [2.492812, 1.531628, 11.838953], [2.472083, 4.721634, 10.700132], [0.807717, 2.640006, 9.738085], [2.453842, 0.492962, 8.672923], [2.387002, 3.619452, 7.495117], [0.771675, 1.601311, 6.79519], [4.061727, 4.649626, 5.448343], [3.655203, 8.262329, 15.077959], [4.974453, 6.278588, 16.422918], [4.962679, 9.431653, 17.287604], [3.340754, 7.362347, 18.39605], [1.684401, 5.256282, 19.42415], [4.959923, 8.348338, 1.077616], [3.298632, 6.334483, 2.197692], [3.394747, 9.38875, 3.153782], [4.93247, 7.292271, 4.272259], [2.687323, 5.728101, 13.984858], [5.762991, 8.866528, 12.691287], [4.075104, 6.799643, 11.789535], [4.112235, 9.948203, 10.721098], [2.465808, 7.84962, 9.669969], [4.065029, 5.704979, 8.633824], [4.063135, 8.921813, 7.523232], [2.526012, 6.746664, 6.575996], [5.578856, 10.007194, 5.38397], [5.196905, 3.077289, 15.074272], [6.611956, 1.067436, 16.372973], [6.66637, 4.16105, 17.249405], [4.988071, 2.13641, 18.353252], [3.339724, 0.013949, 19.399491], [6.65495, 3.12272, 1.044535], [5.012883, 1.045025, 2.119407], [5.011787, 4.211725, 3.006678], [6.369786, 2.191347, 4.31513], [4.483419, 0.412042, 14.025637], [7.374229, 3.69439, 12.780353], [5.7718, 1.565742, 11.815406], [5.773833, 4.731123, 10.740208], [4.093378, 2.598823, 9.680221], [5.758035, 0.489521, 8.652816], [5.78299, 3.639894, 7.59383], [4.121861, 1.554489, 6.670157], [7.141196, 4.812235, 5.404745], [6.753643, 8.373704, 15.11866], [8.232426, 6.311812, 16.331218], [8.285278, 9.400637, 17.266983], [6.664009, 7.364458, 18.364096], [4.990723, 5.238171, 19.399632], [8.287203, 8.348734, 1.028653], [6.680378, 6.272111, 2.106691], [6.692024, 9.402614, 3.035386], [8.105095, 7.349821, 4.278404], [5.866562, 5.755444, 13.97408], [9.047229, 8.899848, 12.710604], [7.446991, 6.757449, 11.848269], [7.435838, 9.958131, 10.710782], [5.754568, 7.836323, 9.692211], [7.402749, 5.723029, 8.698833], [7.419787, 8.928151, 7.58482], [5.77213, 6.801202, 6.724362], [8.884755, 9.928251, 5.392089], [8.607906, 3.034749, 15.085295], [9.936628, 1.054913, 16.422516], [9.924133, 4.210924, 17.29244], [8.30285, 2.139726, 18.388173], [6.641895, 0.01967, 19.401817], [9.954224, 3.127763, 1.088615], [8.286585, 1.109348, 2.172588], [8.347901, 4.145328, 3.100262], [9.914354, 2.091639, 4.361406], [7.64857, 0.493649, 13.982418], [0.802916, 3.640154, 12.706133], [9.038107, 1.576689, 11.802795], [9.070178, 4.728921, 10.729552], [7.424084, 2.613993, 9.691929], [9.080547, 0.521431, 8.638911], [9.050056, 3.69241, 7.574072], [7.468067, 1.549276, 6.6534], [0.426847, 4.880859, 5.350703], [0.246038, 8.306331, 15.068381], [1.657369, 6.300473, 16.379277], [1.709452, 9.388283, 17.255786], [0.035328, 7.365116, 18.364607], [8.304486, 5.23527, 19.396568], [1.697904, 8.363617, 1.062956], [9.96103, 6.276194, 2.151043], [0.049938, 9.496768, 3.012888], [1.225186, 7.536554, 4.375849], [9.442353, 5.641652, 14.031935], [2.414426, 8.917088, 12.778737], [0.820516, 6.793625, 11.810895], [0.835451, 9.969873, 10.723267], [9.079839, 7.845121, 9.707901], [0.818289, 5.691404, 8.639359], [0.849079, 8.870446, 7.572308], [9.061772, 6.819561, 6.719673], [2.06448, 10.173882, 5.440599]]}}, {"cell": "Σ5(310) tilt boundary with one Rh", "site": "interstitial, with like sites only 2.81 Å apart, 10 neighbours at 2.42–3.31 Å and the next at 3.96", "energy_from_the_grain_eV": -0.128, "k_mesh": [3, 3, 2], "energy_eV": -1080382.9859177046, "stress_GPa": [[1.5977, -0.3094, 0.5936], [-0.3094, 0.8831, -0.0328], [0.5936, -0.0328, -1.2442]], "total_site_moment_bohr_magnetons": 0.0, "start_made_by": "relaxation in the learned potential PET-OMat", "start_angstrom": {"symbols": ["Ta", "Ta", "Ta", "Ta", "Ta", "Ta", "Ta", "Ta", "Ta", "Ta", "Ta", "Ta", "Ta", "Ta", "Ta", "Ta", "Ta", "Ta", "Ta", "Ta", "Ta", "Ta", "Ta", "Ta", "Ta", "Ta", "Ta", "Ta", "Ta", "Ta", "Ta", "Ta", "Ta", "Ta", "Ta", "Ta", "Ta", "Ta", "Ta", "Ta", "Ta", "Ta", "Ta", "Ta", "Ta", "Ta", "Ta", "Ta", "Ta", "Ta", "Ta", "Ta", "Ta", "Ta", "Ta", "Ta", "Ta", "Ta", "Ta", "Ta", "Ta", "Ta", "Ta", "Ta", "Ta", "Ta", "Ta", "Ta", "Ta", "Ta", "Ta", "Ta", "Ta", "Ta", "Ta", "Ta", "Ta", "Ta", "Ta", "Ta", "Ta", "Ta", "Ta", "Ta", "Ta", "Ta", "Ta", "Ta", "Ta", "Ta", "Ta", "Ta", "Ta", "Ta", "Ta", "Ta", "Ta", "Ta", "Ta", "Ta", "Ta", "Ta", "Ta", "Ta", "Ta", "Ta", "Ta", "Ta", "Rh"], "cell": [[9.9156, 0.0, 0.0], [0.0, 10.45196, 0.0], [0.0, 0.0, 19.384134]], "positions": [[1.963559, 3.047214, 15.061866], [3.338446, 1.077016, 16.386002], [3.37427, 4.18578, 17.248703], [1.738625, 2.152508, 18.333678], [10.012895, -0.013108, 19.295215], [3.410839, 3.156417, 1.021752], [1.763005, 1.068162, 2.030521], [1.758097, 4.247141, 2.983549], [2.844928, 2.193633, 4.456269], [1.070052, 0.453039, 14.018918], [4.074242, 3.681061, 12.731742], [2.428181, 1.571053, 11.86356], [2.42298, 4.74511, 10.757315], [0.740005, 2.640872, 9.739774], [2.347505, 0.46585, 8.793475], [2.384508, 3.710483, 7.608998], [0.74121, 1.569282, 6.737355], [3.719149, 5.003217, 5.338789], [3.565342, 8.299965, 15.080439], [4.98035, 6.303044, 16.378523], [5.018476, 9.400203, 17.24885], [3.37872, 7.365335, 18.366036], [1.740669, 5.2506, 19.361263], [5.017039, 8.369904, 1.031372], [3.394515, 6.329001, 2.138894], [3.377329, 9.468518, 3.029615], [4.679298, 7.54497, 4.37198], [2.71888, 5.682564, 14.022638], [5.718327, 8.906739, 12.755205], [4.0961, 6.788618, 11.84614], [4.098174, 9.951259, 10.774588], [2.422748, 7.843902, 9.725034], [4.057653, 5.766883, 8.695837], [4.102387, 8.937038, 7.565437], [2.403257, 6.862387, 6.740556], [5.490629, 10.217606, 5.316448], [5.212161, 3.09856, 15.073394], [6.618398, 1.083521, 16.364555], [6.661014, 4.182722, 17.263561], [5.039704, 2.146648, 18.367337], [3.398288, 0.02525, 19.382827], [6.719768, 3.138972, 1.029433], [5.027668, 1.140258, 2.22478], [5.104955, 4.174821, 3.03557], [7.174253, 1.95387, 3.942923], [4.326925, 0.490623, 14.0144], [7.37075, 3.683265, 12.737026], [5.746548, 1.561628, 11.859299], [5.738438, 4.747744, 10.726467], [4.04876, 2.631743, 9.749482], [5.735347, 0.509724, 8.749304], [5.668901, 3.752488, 7.661105], [3.885021, 1.440543, 6.93444], [7.192548, 4.823758, 5.392026], [6.887222, 8.290048, 15.0667], [8.277476, 6.292749, 16.376833], [8.31111, 9.40061, 17.223274], [6.676231, 7.361968, 18.364249], [5.038442, 5.252341, 19.412177], [8.319485, 8.348729, 1.003116], [6.67062, 6.327601, 2.154885], [6.705183, 9.427938, 3.019916], [8.053059, 7.4439, 4.322755], [6.001225, 5.704869, 14.010121], [9.021169, 8.894363, 12.74781], [7.389189, 6.795283, 11.833236], [7.393323, 9.958976, 10.757382], [5.731166, 7.863381, 9.708135], [7.376038, 5.770392, 8.688134], [7.366163, 8.942782, 7.546568], [5.775611, 6.789524, 6.677164], [8.840794, 10.053292, 5.402128], [8.492649, 3.096568, 15.079891], [9.93063, 1.083856, 16.340898], [9.987943, 4.17947, 17.225091], [8.341884, 2.149338, 18.320599], [6.647737, 0.007059, 19.335642], [10.025521, 3.169193, 0.961834], [8.465246, 0.998649, 1.883209], [8.45717, 4.251602, 3.029951], [10.00538, 2.077683, 4.14831], [7.658209, 0.478204, 14.01531], [0.755926, 3.688296, 12.767668], [9.049872, 1.568268, 11.856995], [9.044403, 4.743207, 10.755696], [7.370966, 2.628604, 9.736649], [9.003588, 0.507901, 8.716651], [8.979384, 3.713928, 7.596615], [7.365258, 1.596821, 6.739299], [0.653358, 4.687425, 5.408376], [0.252281, 8.297875, 15.07664], [1.674235, 6.302787, 16.366691], [1.716231, 9.400712, 17.228078], [0.07358, 7.360154, 18.343024], [8.334887, 5.25631, 19.363849], [1.720178, 8.35454, 1.017877], [9.972651, 6.335881, 2.094463], [0.107416, 9.390496, 3.037388], [1.502664, 7.342815, 4.28649], [9.266688, 5.722363, 13.997176], [2.422755, 8.88816, 12.747655], [0.789266, 6.782842, 11.849809], [0.768205, 9.950359, 10.773494], [9.019906, 7.848213, 9.707197], [0.738499, 5.726388, 8.706279], [0.723976, 8.919861, 7.608383], [9.073493, 6.772309, 6.668477], [2.186569, 9.958539, 5.405517], [5.274613, 2.653433, 5.204392]]}, "relaxed_by_dft_angstrom": {"symbols": ["Ta", "Ta", "Ta", "Ta", "Ta", "Ta", "Ta", "Ta", "Ta", "Ta", "Ta", "Ta", "Ta", "Ta", "Ta", "Ta", "Ta", "Ta", "Ta", "Ta", "Ta", "Ta", "Ta", "Ta", "Ta", "Ta", "Ta", "Ta", "Ta", "Ta", "Ta", "Ta", "Ta", "Ta", "Ta", "Ta", "Ta", "Ta", "Ta", "Ta", "Ta", "Ta", "Ta", "Ta", "Ta", "Ta", "Ta", "Ta", "Ta", "Ta", "Ta", "Ta", "Ta", "Ta", "Ta", "Ta", "Ta", "Ta", "Ta", "Ta", "Ta", "Ta", "Ta", "Ta", "Ta", "Ta", "Ta", "Ta", "Ta", "Ta", "Ta", "Ta", "Ta", "Ta", "Ta", "Ta", "Ta", "Ta", "Ta", "Ta", "Ta", "Ta", "Ta", "Ta", "Ta", "Ta", "Ta", "Ta", "Ta", "Ta", "Ta", "Ta", "Ta", "Ta", "Ta", "Ta", "Ta", "Ta", "Ta", "Ta", "Ta", "Ta", "Ta", "Ta", "Ta", "Ta", "Ta", "Ta", "Rh"], "cell": [[9.9156, 0.0, 0.0], [0.0, 10.45196, 0.0], [0.0, 0.0, 19.384134]], "positions": [[2.021017, 3.033111, 15.052387], [3.400841, 1.092256, 16.407071], [3.461111, 4.206481, 17.243003], [1.797913, 2.194888, 18.336239], [10.086563, 0.035227, 19.317395], [3.461977, 3.191123, 1.03843], [1.827495, 1.053909, 2.072095], [1.804521, 4.303997, 2.998604], [2.808379, 2.21953, 4.44172], [1.146218, 0.404202, 14.021088], [3.998823, 3.674411, 12.802884], [2.359765, 1.567491, 11.838615], [2.368301, 4.70994, 10.782541], [0.679789, 2.594939, 9.734679], [2.29153, 0.435042, 8.744084], [2.345579, 3.666292, 7.63514], [0.676881, 1.591759, 6.736615], [3.736917, 4.954567, 5.421165], [3.506798, 8.359424, 15.10592], [5.02499, 6.36589, 16.361173], [5.087176, 9.434269, 17.240183], [3.464761, 7.424633, 18.371605], [1.805798, 5.287444, 19.371601], [5.07102, 8.410747, 1.049093], [3.476789, 6.338678, 2.104127], [3.505474, 9.477774, 3.145651], [4.983734, 7.348348, 4.222829], [2.471653, 5.742967, 13.952684], [5.63162, 8.872633, 12.776431], [4.051516, 6.737077, 11.858008], [4.036524, 9.916614, 10.759359], [2.358606, 7.810376, 9.712434], [3.986582, 5.712241, 8.707708], [3.996722, 8.904109, 7.529383], [2.293999, 6.811074, 6.767912], [5.589905, 10.032759, 5.35978], [5.30805, 3.034229, 15.080603], [6.724563, 1.108084, 16.422243], [6.700291, 4.244894, 17.281244], [5.100146, 2.194858, 18.380488], [3.463252, 0.071829, 19.399312], [6.770219, 3.182623, 1.060141], [5.060915, 1.161515, 2.211821], [5.139133, 4.211568, 3.059225], [7.221056, 1.946111, 3.915323], [4.20474, 0.531437, 13.953986], [7.323209, 3.614435, 12.71613], [5.642051, 1.558036, 11.818889], [5.666529, 4.706798, 10.726215], [3.989235, 2.59317, 9.730671], [5.656226, 0.456798, 8.711941], [5.618771, 3.705901, 7.674615], [3.85887, 1.393766, 6.847511], [7.04908, 4.873122, 5.360495], [6.947249, 8.264248, 15.043928], [8.351229, 6.311568, 16.389772], [8.403822, 9.424484, 17.198692], [6.740126, 7.410978, 18.343649], [5.104278, 5.286146, 19.411794], [8.399536, 8.387224, 1.000608], [6.768032, 6.317156, 2.111656], [6.770111, 9.495102, 2.985685], [8.0387, 7.457982, 4.281316], [6.060879, 5.647971, 14.008088], [8.959068, 8.90227, 12.817033], [7.318084, 6.795188, 11.817923], [7.337242, 9.932779, 10.778911], [5.663387, 7.822226, 9.710151], [7.322154, 5.719754, 8.686254], [7.335312, 8.884455, 7.580789], [5.690081, 6.79945, 6.730432], [8.785128, 10.069734, 5.418545], [8.436187, 3.164653, 15.102787], [9.963581, 1.146113, 16.324774], [10.053927, 4.211947, 17.218061], [8.421457, 2.209812, 18.327947], [6.724591, 0.048925, 19.340253], [10.0793, 3.198065, 0.998675], [8.55011, 1.019597, 1.893468], [8.546087, 4.327835, 3.088656], [10.027997, 2.083672, 4.131998], [7.414836, 0.528243, 13.946124], [0.669796, 3.64838, 12.803846], [9.005969, 1.523318, 11.867822], [8.986434, 4.70474, 10.754759], [7.315985, 2.583107, 9.726077], [8.93677, 0.46641, 8.699366], [8.902893, 3.684349, 7.566259], [7.298086, 1.558534, 6.729759], [0.674366, 4.694823, 5.434291], [0.359244, 8.237816, 15.086254], [1.781175, 6.324673, 16.431629], [1.751655, 9.463036, 17.259462], [0.141956, 7.413745, 18.358198], [8.411517, 5.304242, 19.376195], [1.802609, 8.405818, 1.071841], [10.04343, 6.389974, 2.112717], [0.159653, 9.401741, 3.084708], [1.72051, 7.350382, 4.220806], [9.133661, 5.774095, 13.923977], [2.382907, 8.83072, 12.725484], [0.688372, 6.789317, 11.815122], [0.696072, 9.921508, 10.768205], [8.959496, 7.822229, 9.709943], [0.6639, 5.683682, 8.695092], [0.646233, 8.882846, 7.599842], [9.013289, 6.728975, 6.661018], [2.005765, 10.029203, 5.37228], [5.270702, 2.647624, 5.167003]]}}, {"cell": "Σ5(310) tilt boundary with one Rh", "site": "in place of one Ta, 0.4 Å from site 1, with like sites only 2.94 Å apart, 10 neighbours at 2.60–3.32 Å and the next at 3.67", "energy_from_the_grain_eV": 0.014, "k_mesh": [3, 3, 2], "energy_eV": -1070438.5355048706, "stress_GPa": [[4.2667, -0.4128, -0.1664], [-0.4128, 2.6051, 0.1725], [-0.1664, 0.1725, 0.3373]], "total_site_moment_bohr_magnetons": 0.0, "start_made_by": "relaxation in the learned potential PET-OMat", "start_angstrom": {"symbols": ["Ta", "Ta", "Ta", "Ta", "Ta", "Ta", "Ta", "Ta", "Ta", "Ta", "Ta", "Ta", "Ta", "Ta", "Ta", "Ta", "Ta", "Ta", "Ta", "Ta", "Ta", "Ta", "Ta", "Ta", "Ta", "Ta", "Ta", "Ta", "Ta", "Ta", "Ta", "Ta", "Ta", "Ta", "Ta", "Ta", "Ta", "Ta", "Ta", "Ta", "Ta", "Ta", "Ta", "Ta", "Ta", "Ta", "Ta", "Ta", "Ta", "Ta", "Ta", "Ta", "Ta", "Ta", "Ta", "Ta", "Ta", "Ta", "Ta", "Ta", "Ta", "Ta", "Ta", "Ta", "Ta", "Ta", "Ta", "Ta", "Ta", "Ta", "Ta", "Ta", "Ta", "Ta", "Ta", "Ta", "Ta", "Ta", "Ta", "Ta", "Ta", "Ta", "Ta", "Ta", "Ta", "Ta", "Ta", "Ta", "Ta", "Ta", "Ta", "Ta", "Ta", "Ta", "Ta", "Ta", "Ta", "Ta", "Ta", "Rh", "Ta", "Ta", "Ta", "Ta", "Ta", "Ta", "Ta", "Ta"], "cell": [[9.9156, 0.0, 0.0], [0.0, 10.45196, 0.0], [0.0, 0.0, 19.384134]], "positions": [[2.064119, 2.907003, 15.030846], [3.324326, 1.005498, 16.418222], [3.352446, 4.135885, 17.264072], [1.677881, 2.083304, 18.36418], [9.936949, -0.030251, 19.374942], [3.317458, 3.096787, 1.043277], [1.668307, 1.051842, 2.140668], [1.691044, 4.16713, 3.034083], [3.08368, 2.165582, 4.328098], [1.167379, 0.338111, 14.071101], [4.111119, 3.682002, 12.717829], [2.43101, 1.618912, 11.876462], [2.447511, 4.76348, 10.781042], [0.819192, 2.648729, 9.737258], [2.462735, 0.536276, 8.699934], [2.475264, 3.709909, 7.591409], [0.861481, 1.582958, 6.693841], [3.897129, 4.789962, 5.395801], [3.522601, 8.28879, 15.08255], [4.970909, 6.290525, 16.388469], [4.992246, 9.3599, 17.279936], [3.335746, 7.328283, 18.370429], [1.678985, 5.206981, 19.385094], [4.970043, 8.325493, 1.037852], [3.319412, 6.284139, 2.145134], [3.341741, 9.391388, 3.032954], [4.733413, 7.395646, 4.325696], [2.82681, 5.652871, 14.046629], [5.745511, 8.928671, 12.72231], [4.131637, 6.807197, 11.814375], [4.135762, 9.998882, 10.721058], [2.470881, 7.865759, 9.716692], [4.119954, 5.752614, 8.679267], [4.129427, 8.936986, 7.570013], [2.509978, 6.806908, 6.693348], [5.545543, 10.02159, 5.387519], [5.24956, 3.088985, 15.06108], [6.604093, 1.042691, 16.406778], [6.645089, 4.172797, 17.276987], [4.995601, 2.1054, 18.398295], [3.319481, -0.019922, 19.399847], [6.625314, 3.10322, 1.044145], [4.976077, 1.055534, 2.150458], [4.998981, 4.171006, 3.040902], [6.390104, 2.165891, 4.328047], [4.32424, 0.502479, 14.001645], [7.39316, 3.702121, 12.711401], [5.77016, 1.592863, 11.817431], [5.784761, 4.768868, 10.715732], [4.117336, 2.648331, 9.707027], [5.7777, 0.530566, 8.678882], [5.785954, 3.708858, 7.576002], [4.162067, 1.585797, 6.691271], [7.212043, 4.782225, 5.393321], [6.826259, 8.340215, 15.08334], [8.291931, 6.228419, 16.242403], [8.319482, 9.334178, 17.217017], [6.664455, 7.327869, 18.353624], [4.983417, 5.219819, 19.400089], [8.273494, 8.323335, 1.02125], [6.630397, 6.285369, 2.139795], [6.653525, 9.391017, 3.037198], [8.055328, 7.378914, 4.319537], [5.955267, 5.73381, 13.998727], [9.034523, 9.000572, 12.787956], [7.442535, 6.833726, 11.827209], [7.448827, 9.99334, 10.749865], [5.786447, 7.879809, 9.692843], [7.425387, 5.76255, 8.684766], [7.439324, 8.939464, 7.576057], [5.823128, 6.808623, 6.680918], [8.87181, 9.999597, 5.391932], [8.411995, 3.168626, 15.13046], [9.878125, 1.065474, 16.324427], [9.962674, 4.103695, 17.267588], [8.306981, 2.097025, 18.3624], [6.638376, -0.018648, 19.390659], [9.927141, 3.097037, 1.028451], [8.280456, 1.053525, 2.135398], [8.307619, 4.165398, 3.037711], [9.706499, 2.149664, 4.320178], [7.533566, 0.592606, 13.98074], [0.718968, 3.859061, 12.895772], [9.131777, 1.618217, 11.904858], [9.102391, 4.753634, 10.725104], [7.440753, 2.649658, 9.717073], [9.080648, 0.535579, 8.70137], [9.093329, 3.710364, 7.592709], [7.481594, 1.581193, 6.686547], [0.596966, 4.776516, 5.395764], [0.332799, 8.112657, 15.007571], [1.667974, 6.203328, 16.382304], [1.647552, 9.35585, 17.233164], [0.023691, 7.298134, 18.32444], [8.288482, 5.21838, 19.389125], [1.661298, 8.320229, 1.023989], [9.932653, 6.281282, 2.13078], [0.03728, 9.388295, 3.023923], [1.425641, 7.386188, 4.327315], [9.022129, 5.833239, 13.770319], [2.47593, 8.898083, 12.699522], [0.81387, 6.827029, 11.882463], [0.820616, 9.987059, 10.759235], [9.091109, 7.875673, 9.716286], [0.820114, 5.761894, 8.708115], [0.827627, 8.93921, 7.587041], [9.127184, 6.807518, 6.69145], [2.236252, 10.014397, 5.385233]]}, "relaxed_by_dft_angstrom": {"symbols": ["Ta", "Ta", "Ta", "Ta", "Ta", "Ta", "Ta", "Ta", "Ta", "Ta", "Ta", "Ta", "Ta", "Ta", "Ta", "Ta", "Ta", "Ta", "Ta", "Ta", "Ta", "Ta", "Ta", "Ta", "Ta", "Ta", "Ta", "Ta", "Ta", "Ta", "Ta", "Ta", "Ta", "Ta", "Ta", "Ta", "Ta", "Ta", "Ta", "Ta", "Ta", "Ta", "Ta", "Ta", "Ta", "Ta", "Ta", "Ta", "Ta", "Ta", "Ta", "Ta", "Ta", "Ta", "Ta", "Ta", "Ta", "Ta", "Ta", "Ta", "Ta", "Ta", "Ta", "Ta", "Ta", "Ta", "Ta", "Ta", "Ta", "Ta", "Ta", "Ta", "Ta", "Ta", "Ta", "Ta", "Ta", "Ta", "Ta", "Ta", "Ta", "Ta", "Ta", "Ta", "Ta", "Ta", "Ta", "Ta", "Ta", "Ta", "Ta", "Ta", "Ta", "Ta", "Ta", "Ta", "Ta", "Ta", "Ta", "Rh", "Ta", "Ta", "Ta", "Ta", "Ta", "Ta", "Ta", "Ta"], "cell": [[9.9156, 0.0, 0.0], [0.0, 10.45196, 0.0], [0.0, 0.0, 19.384134]], "positions": [[2.14381, 2.928766, 15.043687], [3.345955, 0.999205, 16.425809], [3.344655, 4.151318, 17.294581], [1.660995, 2.098734, 18.34024], [9.934812, -0.016866, 19.361466], [3.314526, 3.097417, 1.051552], [1.649333, 1.058542, 2.148372], [1.695473, 4.166389, 3.038862], [3.101238, 2.156026, 4.325218], [1.289907, 0.311032, 14.07173], [4.10969, 3.66583, 12.722346], [2.422719, 1.613703, 11.857496], [2.439688, 4.750017, 10.803925], [0.814755, 2.637265, 9.747008], [2.452515, 0.526331, 8.688469], [2.471182, 3.684999, 7.598541], [0.880063, 1.554471, 6.661958], [3.853445, 4.80028, 5.394539], [3.520986, 8.316771, 15.097966], [4.946627, 6.288002, 16.378074], [4.988154, 9.379444, 17.303826], [3.332505, 7.34214, 18.374329], [1.667927, 5.214465, 19.380803], [4.978331, 8.325988, 1.027747], [3.334537, 6.271774, 2.132502], [3.342962, 9.400497, 3.010355], [4.703164, 7.395004, 4.321967], [2.795465, 5.659907, 14.031404], [5.753506, 8.916744, 12.699678], [4.140072, 6.786393, 11.812054], [4.132753, 9.989154, 10.715305], [2.465735, 7.862594, 9.718761], [4.121441, 5.735213, 8.684887], [4.145039, 8.914727, 7.582987], [2.499384, 6.809529, 6.715421], [5.576126, 9.985359, 5.406052], [5.211342, 3.126218, 15.109249], [6.605271, 1.057924, 16.415854], [6.630161, 4.208097, 17.302761], [4.995543, 2.120736, 18.39937], [3.310957, -0.004986, 19.402672], [6.628665, 3.104077, 1.04866], [4.98275, 1.062089, 2.142908], [5.016373, 4.159264, 3.064186], [6.465264, 2.116409, 4.302294], [4.329538, 0.51338, 13.982587], [7.379053, 3.680242, 12.687177], [5.757145, 1.591067, 11.782919], [5.789686, 4.767635, 10.724467], [4.107083, 2.649121, 9.703589], [5.777971, 0.51261, 8.685706], [5.777284, 3.705327, 7.572602], [4.164905, 1.566277, 6.692395], [7.249352, 4.757198, 5.396467], [6.713231, 8.394609, 15.118589], [8.274871, 6.256614, 16.196414], [8.334128, 9.354598, 17.180147], [6.670054, 7.341183, 18.331208], [4.989044, 5.23159, 19.410399], [8.286195, 8.326624, 1.015654], [6.626523, 6.288935, 2.138955], [6.654095, 9.402525, 3.024814], [8.020882, 7.397078, 4.330548], [5.948211, 5.746144, 13.985425], [8.996889, 8.992122, 12.854792], [7.464348, 6.81789, 11.849574], [7.475712, 9.982603, 10.768516], [5.795045, 7.861495, 9.706203], [7.433656, 5.752508, 8.679742], [7.449833, 8.909947, 7.590538], [5.825714, 6.788162, 6.66775], [8.792502, 10.036281, 5.374529], [8.287413, 3.246167, 15.163708], [9.862749, 1.113306, 16.232845], [9.947516, 4.135178, 17.229251], [8.327754, 2.116587, 18.329743], [6.656998, -0.007697, 19.38073], [9.932003, 3.104007, 1.020135], [8.309242, 1.040048, 2.112158], [8.308002, 4.180429, 3.01936], [9.638807, 2.176206, 4.331003], [7.451286, 0.639944, 13.959119], [0.70579, 3.821855, 12.932352], [9.134509, 1.601231, 11.941072], [9.11611, 4.736812, 10.732171], [7.449772, 2.644706, 9.720613], [9.094113, 0.523762, 8.702379], [9.112861, 3.687453, 7.596245], [7.461279, 1.581664, 6.715119], [0.614581, 4.75951, 5.408859], [0.408472, 8.142648, 15.021445], [1.680539, 6.219573, 16.405525], [1.62885, 9.389661, 17.237716], [0.017691, 7.314623, 18.311566], [8.295006, 5.230846, 19.384892], [1.647696, 8.329419, 1.026456], [9.935374, 6.288212, 2.130647], [0.056544, 9.372219, 3.052116], [1.501122, 7.338815, 4.30562], [9.052002, 5.798473, 13.758149], [2.498527, 8.858691, 12.672195], [0.787269, 6.821283, 11.881424], [0.808456, 9.979713, 10.772194], [9.086795, 7.867724, 9.734955], [0.813479, 5.752477, 8.717431], [0.809867, 8.936254, 7.576136], [9.132499, 6.790273, 6.681686], [2.309222, 9.968321, 5.399058]]}}, {"cell": "Σ5(310) tilt boundary with one Rh", "site": "in place of one Ta, 0.2 Å from site 3, 13 neighbours at 2.76–3.36 Å and the next at 4.00", "energy_from_the_grain_eV": 0.217, "k_mesh": [3, 3, 2], "energy_eV": -1070438.3439281278, "stress_GPa": [[4.7248, -0.4864, 0.0797], [-0.4864, 2.9285, -0.1106], [0.0797, -0.1106, -0.0898]], "total_site_moment_bohr_magnetons": 0.0, "start_made_by": "relaxation in the learned potential PET-OMat", "start_angstrom": {"symbols": ["Ta", "Ta", "Ta", "Ta", "Ta", "Ta", "Ta", "Ta", "Ta", "Ta", "Ta", "Ta", "Ta", "Ta", "Ta", "Ta", "Ta", "Ta", "Ta", "Ta", "Ta", "Ta", "Ta", "Ta", "Ta", "Ta", "Ta", "Ta", "Ta", "Ta", "Ta", "Ta", "Ta", "Ta", "Ta", "Ta", "Ta", "Ta", "Ta", "Ta", "Ta", "Ta", "Ta", "Ta", "Ta", "Ta", "Ta", "Ta", "Ta", "Ta", "Ta", "Ta", "Ta", "Ta", "Ta", "Ta", "Ta", "Ta", "Ta", "Ta", "Ta", "Ta", "Ta", "Ta", "Ta", "Rh", "Ta", "Ta", "Ta", "Ta", "Ta", "Ta", "Ta", "Ta", "Ta", "Ta", "Ta", "Ta", "Ta", "Ta", "Ta", "Ta", "Ta", "Ta", "Ta", "Ta", "Ta", "Ta", "Ta", "Ta", "Ta", "Ta", "Ta", "Ta", "Ta", "Ta", "Ta", "Ta", "Ta", "Ta", "Ta", "Ta", "Ta", "Ta", "Ta", "Ta", "Ta", "Ta"], "cell": [[9.9156, 0.0, 0.0], [0.0, 10.45196, 0.0], [0.0, 0.0, 19.384134]], "positions": [[1.899908, 3.078994, 15.076119], [3.278718, 1.080175, 16.352652], [3.306307, 4.18779, 17.248102], [1.66668, 2.137758, 18.361185], [9.914701, 0.023444, 19.398858], [3.295137, 3.131694, 1.032524], [1.651542, 1.086797, 2.143165], [1.683615, 4.188687, 3.032441], [3.071689, 2.172787, 4.335781], [1.016233, 0.458451, 14.003199], [4.144797, 3.68314, 12.719896], [2.503742, 1.539245, 11.863004], [2.504004, 4.720796, 10.742946], [0.844101, 2.605761, 9.719241], [2.488874, 0.491423, 8.692143], [2.495416, 3.671272, 7.582824], [0.870527, 1.556821, 6.690212], [3.926856, 4.763657, 5.404647], [3.560932, 8.293862, 15.093994], [4.927393, 6.288515, 16.357117], [4.932812, 9.429036, 17.285823], [3.305036, 7.354827, 18.360303], [1.650069, 5.248208, 19.388423], [4.944799, 8.353528, 1.039737], [3.2992, 6.312048, 2.141602], [3.332576, 9.411412, 3.032259], [4.721485, 7.400335, 4.335556], [2.765954, 5.672836, 14.022908], [5.8313, 8.834319, 12.712694], [4.154027, 6.764962, 11.843166], [4.159453, 9.94125, 10.75008], [2.501521, 7.834052, 9.715602], [4.141947, 5.720335, 8.684228], [4.149008, 8.896438, 7.583797], [2.524987, 6.77796, 6.677807], [5.562795, 10.001781, 5.396496], [5.229584, 3.087884, 15.058902], [6.585635, 1.092018, 16.375425], [6.617781, 4.194206, 17.248089], [4.96386, 2.143943, 18.366189], [3.299187, 0.021157, 19.398389], [6.601933, 3.132902, 1.034866], [4.955695, 1.086637, 2.146364], [4.986835, 4.190051, 3.029405], [6.373048, 2.179767, 4.337708], [4.44149, 0.404524, 14.032559], [7.403147, 3.67382, 12.72214], [5.804901, 1.541535, 11.846443], [5.808656, 4.725046, 10.713907], [4.144801, 2.602883, 9.720128], [5.790248, 0.483501, 8.688448], [5.801978, 3.675196, 7.586931], [4.17711, 1.556003, 6.691961], [7.222337, 4.768402, 5.393605], [6.730001, 8.380946, 15.172231], [8.236666, 6.313069, 16.344311], [8.255059, 9.421445, 17.279596], [6.609701, 7.365237, 18.367115], [4.954729, 5.245141, 19.392976], [8.250531, 8.354953, 1.03766], [6.607677, 6.311889, 2.140979], [6.639134, 9.414548, 3.034675], [8.025005, 7.402722, 4.33406], [6.111061, 5.774629, 13.971099], [9.015637, 8.821074, 12.693924], [7.460957, 6.751438, 11.7291], [7.470126, 9.964238, 10.712848], [5.809869, 7.832223, 9.704975], [7.447635, 5.715613, 8.664224], [7.454162, 8.8985, 7.57935], [5.829988, 6.781062, 6.685102], [8.875818, 10.00244, 5.395935], [8.51591, 3.112538, 15.059773], [9.888759, 1.085532, 16.373197], [9.921978, 4.191085, 17.257165], [8.27281, 2.148003, 18.371217], [6.608938, 0.027259, 19.407969], [9.907378, 3.133914, 1.033226], [8.261265, 1.088274, 2.147431], [8.294826, 4.18942, 3.029862], [9.681397, 2.176952, 4.336143], [7.701855, 0.436431, 14.028562], [0.803448, 3.683729, 12.734391], [9.102302, 1.551826, 11.840876], [9.108213, 4.743589, 10.735866], [7.456342, 2.619126, 9.711335], [9.102853, 0.486062, 8.685137], [9.107263, 3.676687, 7.589095], [7.480827, 1.555892, 6.688018], [0.614244, 4.768631, 5.40371], [0.153624, 8.350292, 15.09934], [1.611201, 6.314066, 16.340269], [1.650054, 9.405772, 17.25646], [0.004273, 7.362073, 18.355966], [8.261069, 5.250115, 19.390054], [1.640113, 8.354075, 1.032669], [9.913468, 6.311898, 2.139756], [0.029326, 9.414111, 3.0301], [1.407473, 7.402755, 4.335852], [9.27545, 5.747626, 13.96721], [2.459, 8.888585, 12.744921], [0.868243, 6.765715, 11.834945], [0.851154, 9.942957, 10.748347], [9.118354, 7.839244, 9.691776], [0.835381, 5.721128, 8.688316], [0.848419, 8.897419, 7.579882], [9.134523, 6.783082, 6.685782], [2.267195, 10.000257, 5.398843]]}, "relaxed_by_dft_angstrom": {"symbols": ["Ta", "Ta", "Ta", "Ta", "Ta", "Ta", "Ta", "Ta", "Ta", "Ta", "Ta", "Ta", "Ta", "Ta", "Ta", "Ta", "Ta", "Ta", "Ta", "Ta", "Ta", "Ta", "Ta", "Ta", "Ta", "Ta", "Ta", "Ta", "Ta", "Ta", "Ta", "Ta", "Ta", "Ta", "Ta", "Ta", "Ta", "Ta", "Ta", "Ta", "Ta", "Ta", "Ta", "Ta", "Ta", "Ta", "Ta", "Ta", "Ta", "Ta", "Ta", "Ta", "Ta", "Ta", "Ta", "Ta", "Ta", "Ta", "Ta", "Ta", "Ta", "Ta", "Ta", "Ta", "Ta", "Rh", "Ta", "Ta", "Ta", "Ta", "Ta", "Ta", "Ta", "Ta", "Ta", "Ta", "Ta", "Ta", "Ta", "Ta", "Ta", "Ta", "Ta", "Ta", "Ta", "Ta", "Ta", "Ta", "Ta", "Ta", "Ta", "Ta", "Ta", "Ta", "Ta", "Ta", "Ta", "Ta", "Ta", "Ta", "Ta", "Ta", "Ta", "Ta", "Ta", "Ta", "Ta", "Ta"], "cell": [[9.9156, 0.0, 0.0], [0.0, 10.45196, 0.0], [0.0, 0.0, 19.384134]], "positions": [[1.774031, 3.167568, 15.118882], [3.253078, 1.095459, 16.292466], [3.284942, 4.179385, 17.260363], [1.686481, 2.133699, 18.348409], [9.928135, 0.018362, 19.398261], [3.295867, 3.124536, 1.027331], [1.683124, 1.066265, 2.130133], [1.706371, 4.169913, 3.051741], [3.125438, 2.123464, 4.305942], [0.850839, 0.547672, 13.952513], [4.170276, 3.711859, 12.711733], [2.508036, 1.541624, 11.898428], [2.5033, 4.729408, 10.732179], [0.83777, 2.622533, 9.711898], [2.47668, 0.501636, 8.718764], [2.482222, 3.685633, 7.578642], [0.854727, 1.56398, 6.724615], [4.01176, 4.709189, 5.426256], [3.70865, 8.237597, 15.084703], [4.947595, 6.222321, 16.387486], [4.915293, 9.448828, 17.310697], [3.306272, 7.345327, 18.368252], [1.654199, 5.248716, 19.398936], [4.94641, 8.341358, 1.056224], [3.286133, 6.317416, 2.162068], [3.353337, 9.390583, 3.07076], [4.812232, 7.352328, 4.316943], [2.812877, 5.688323, 14.015523], [5.874492, 8.793383, 12.708448], [4.114909, 6.80701, 11.827191], [4.136442, 9.941877, 10.779245], [2.490419, 7.849235, 9.722023], [4.122258, 5.729032, 8.675143], [4.126928, 8.904975, 7.589887], [2.540652, 6.76693, 6.636706], [5.522732, 10.023907, 5.388762], [5.236162, 3.101946, 15.065418], [6.588061, 1.08153, 16.369172], [6.649143, 4.167456, 17.24906], [4.957589, 2.13284, 18.348245], [3.303184, 0.010238, 19.391681], [6.613087, 3.119093, 1.036818], [4.966818, 1.058228, 2.135642], [4.982171, 4.201637, 3.006942], [6.297714, 2.205924, 4.340672], [4.541425, 0.357215, 14.03447], [7.375328, 3.692375, 12.735512], [5.794047, 1.554148, 11.833537], [5.808419, 4.733833, 10.709203], [4.134695, 2.6043, 9.728985], [5.78591, 0.490452, 8.686272], [5.812374, 3.65708, 7.601431], [4.154901, 1.567051, 6.703893], [7.156915, 4.783622, 5.376086], [6.696019, 8.43725, 15.222591], [8.231873, 6.315369, 16.340707], [8.252749, 9.421374, 17.311219], [6.620403, 7.356066, 18.37049], [4.962202, 5.236564, 19.391779], [8.253639, 8.340902, 1.036815], [6.63724, 6.288909, 2.127908], [6.654927, 9.396707, 3.050668], [8.078465, 7.356399, 4.299648], [6.092876, 5.867313, 13.933945], [9.003411, 8.77981, 12.697765], [7.435979, 6.758808, 11.663956], [7.463129, 9.9756, 10.712174], [5.796398, 7.84926, 9.691304], [7.438063, 5.718023, 8.645156], [7.439198, 8.90895, 7.576939], [5.822747, 6.784112, 6.710153], [8.960793, 9.944568, 5.426731], [8.578447, 3.0859, 15.044279], [9.905482, 1.071701, 16.404021], [9.913693, 4.211077, 17.275245], [8.271994, 2.138769, 18.378657], [6.608134, 0.020894, 19.413772], [9.918798, 3.120218, 1.048402], [8.249512, 1.091839, 2.164584], [8.314281, 4.163624, 3.055666], [9.759995, 2.131218, 4.323495], [7.687947, 0.459959, 13.989494], [0.804567, 3.687379, 12.702688], [9.066347, 1.58338, 11.805653], [9.091087, 4.763317, 10.726438], [7.446199, 2.627486, 9.704025], [9.080848, 0.487842, 8.68702], [9.083972, 3.683719, 7.572367], [7.490367, 1.539782, 6.65261], [0.553101, 4.79878, 5.378141], [0.097046, 8.377078, 15.13229], [1.617068, 6.312836, 16.314401], [1.687594, 9.391389, 17.233033], [0.016945, 7.362165, 18.348873], [8.272415, 5.235663, 19.390875], [1.65765, 8.347028, 1.037891], [9.930061, 6.282292, 2.133972], [0.017927, 9.431452, 3.006871], [1.323197, 7.446345, 4.34307], [9.352954, 5.731155, 13.993642], [2.414525, 8.908202, 12.822863], [0.877609, 6.775979, 11.828414], [0.847198, 9.945412, 10.781325], [9.108086, 7.846445, 9.686603], [0.83932, 5.728511, 8.673794], [0.866769, 8.881307, 7.61006], [9.125673, 6.803309, 6.689669], [2.199284, 10.021427, 5.400867]]}}, {"cell": "clean Σ5(210) tilt boundary", "k_mesh": [3, 5, 2], "energy_eV": -835308.8032134116, "stress_GPa": [[0.7953, 0.0157, -0.1755], [0.0157, 1.0416, 0.3076], [-0.1755, 0.3076, 0.9779]], "total_site_moment_bohr_magnetons": 0.0, "start_made_by": "relaxation in the learned potential PET-OMat", "start_angstrom": {"symbols": ["Ta", "Ta", "Ta", "Ta", "Ta", "Ta", "Ta", "Ta", "Ta", "Ta", "Ta", "Ta", "Ta", "Ta", "Ta", "Ta", "Ta", "Ta", "Ta", "Ta", "Ta", "Ta", "Ta", "Ta", "Ta", "Ta", "Ta", "Ta", "Ta", "Ta", "Ta", "Ta", "Ta", "Ta", "Ta", "Ta", "Ta", "Ta", "Ta", "Ta", "Ta", "Ta", "Ta", "Ta", "Ta", "Ta", "Ta", "Ta", "Ta", "Ta", "Ta", "Ta", "Ta", "Ta", "Ta", "Ta", "Ta", "Ta", "Ta", "Ta", "Ta", "Ta", "Ta", "Ta", "Ta", "Ta", "Ta", "Ta", "Ta", "Ta", "Ta", "Ta", "Ta", "Ta", "Ta", "Ta", "Ta", "Ta", "Ta", "Ta", "Ta", "Ta", "Ta", "Ta"], "cell": [[9.9156, 0.0, 0.0], [0.0, 7.390652, -0.0], [-0.110173, -1.354953, 21.16825]], "positions": [[2.331821, 5.720113, 16.46456], [0.707757, 3.437848, 17.27122], [2.367544, 1.198331, 17.72173], [0.707716, -0.966713, 18.577754], [2.358245, 4.180233, 19.387665], [0.709623, 1.94522, 20.054784], [2.362654, -0.242961, 20.779695], [0.817582, 6.259807, 0.418793], [2.470614, 4.071626, 1.143704], [0.821991, 1.836613, 1.810823], [2.47252, 6.983559, 2.620734], [0.812692, 4.818515, 3.476759], [2.47248, 2.578999, 3.927269], [0.848415, 0.296733, 4.733928], [2.388651, 2.924441, 15.149951], [0.732901, 0.554519, 15.19056], [2.448808, 5.698879, 13.828199], [0.764346, 3.420771, 13.027837], [2.407358, 1.151519, 12.613244], [0.765947, 6.351472, 11.695096], [2.420421, 4.150055, 10.894097], [0.759815, 1.866792, 10.304392], [2.41429, -0.334626, 9.503392], [0.772878, 4.865328, 8.585244], [2.41589, 2.596075, 8.170651], [0.731429, 0.317967, 7.370289], [2.447335, 5.462327, 6.007928], [0.791585, 3.092405, 6.048538], [5.637021, 5.720113, 16.46456], [4.012957, 3.437848, 17.27122], [5.672744, 1.198331, 17.72173], [4.012916, -0.966713, 18.577754], [5.663445, 4.180233, 19.387665], [4.014823, 1.94522, 20.054784], [5.667854, -0.242961, 20.779695], [4.122782, 6.259807, 0.418793], [5.775814, 4.071626, 1.143704], [4.127191, 1.836613, 1.810823], [5.77772, 6.983559, 2.620734], [4.117892, 4.818515, 3.476759], [5.77768, 2.578999, 3.927269], [4.153615, 0.296733, 4.733928], [5.693851, 2.924441, 15.149951], [4.038101, 0.554519, 15.19056], [5.754008, 5.698879, 13.828199], [4.069546, 3.420771, 13.027837], [5.712558, 1.151519, 12.613244], [4.071147, 6.351472, 11.695096], [5.725621, 4.150055, 10.894097], [4.065015, 1.866792, 10.304392], [5.71949, -0.334626, 9.503392], [4.078078, 4.865328, 8.585244], [5.72109, 2.596075, 8.170651], [4.036629, 0.317967, 7.370289], [5.752535, 5.462327, 6.007928], [4.096785, 3.092405, 6.048538], [8.942221, 5.720113, 16.46456], [7.318157, 3.437848, 17.27122], [8.977944, 1.198331, 17.72173], [7.318116, -0.966713, 18.577754], [8.968645, 4.180233, 19.387665], [7.320023, 1.94522, 20.054784], [8.973054, -0.242961, 20.779695], [7.427982, 6.259807, 0.418793], [9.081014, 4.071626, 1.143704], [7.432391, 1.836613, 1.810823], [9.08292, 6.983559, 2.620734], [7.423092, 4.818515, 3.476759], [9.08288, 2.578999, 3.927269], [7.458815, 0.296733, 4.733928], [8.999051, 2.924441, 15.149951], [7.343301, 0.554519, 15.19056], [9.059208, 5.698879, 13.828199], [7.374746, 3.420771, 13.027837], [9.017758, 1.151519, 12.613244], [7.376347, 6.351472, 11.695096], [9.030821, 4.150055, 10.894097], [7.370215, 1.866792, 10.304392], [9.02469, -0.334626, 9.503392], [7.383278, 4.865328, 8.585244], [9.02629, 2.596075, 8.170651], [7.341829, 0.317967, 7.370289], [9.057735, 5.462327, 6.007928], [7.401985, 3.092405, 6.048538]]}, "relaxed_by_dft_angstrom": {"symbols": ["Ta", "Ta", "Ta", "Ta", "Ta", "Ta", "Ta", "Ta", "Ta", "Ta", "Ta", "Ta", "Ta", "Ta", "Ta", "Ta", "Ta", "Ta", "Ta", "Ta", "Ta", "Ta", "Ta", "Ta", "Ta", "Ta", "Ta", "Ta", "Ta", "Ta", "Ta", "Ta", "Ta", "Ta", "Ta", "Ta", "Ta", "Ta", "Ta", "Ta", "Ta", "Ta", "Ta", "Ta", "Ta", "Ta", "Ta", "Ta", "Ta", "Ta", "Ta", "Ta", "Ta", "Ta", "Ta", "Ta", "Ta", "Ta", "Ta", "Ta", "Ta", "Ta", "Ta", "Ta", "Ta", "Ta", "Ta", "Ta", "Ta", "Ta", "Ta", "Ta", "Ta", "Ta", "Ta", "Ta", "Ta", "Ta", "Ta", "Ta", "Ta", "Ta", "Ta", "Ta"], "cell": [[9.9156, 0.0, 0.0], [0.0, 7.390652, 0.0], [-0.110173, -1.354953, 21.16825]], "positions": [[2.364726, 5.75536, 16.463257], [0.719216, 3.47511, 17.212908], [2.372584, 1.212873, 17.732911], [0.716067, -0.950375, 18.573926], [2.365039, 4.183487, 19.363281], [0.711628, 1.952813, 20.061091], [2.363083, -0.239271, 20.784407], [0.817154, 6.256117, 0.414081], [2.468608, 4.064034, 1.137398], [0.815198, 1.833359, 1.835207], [2.464169, 6.967221, 2.624562], [0.807653, 4.803973, 3.465577], [2.461021, 2.541736, 3.985581], [0.815511, 0.261486, 4.735232], [2.391079, 2.833322, 15.153283], [0.73687, 0.506057, 15.173899], [2.424393, 5.732761, 13.83112], [0.758031, 3.450797, 13.090516], [2.407962, 1.176406, 12.5863], [0.762352, 6.370511, 11.702015], [2.417459, 4.134384, 10.928939], [0.762777, 1.882463, 10.269549], [2.417885, -0.353665, 9.496474], [0.772275, 4.84044, 8.612188], [2.422205, 2.56605, 8.107973], [0.755844, 0.284086, 7.367368], [2.443366, 5.51079, 6.024589], [0.789157, 3.183525, 6.045205], [5.669926, 5.75536, 16.463257], [4.024416, 3.47511, 17.212908], [5.677784, 1.212873, 17.732911], [4.021267, -0.950375, 18.573926], [5.670239, 4.183487, 19.363281], [4.016828, 1.952813, 20.061091], [5.668283, -0.239271, 20.784407], [4.122354, 6.256117, 0.414081], [5.773808, 4.064034, 1.137398], [4.120398, 1.833359, 1.835207], [5.769369, 6.967221, 2.624562], [4.112853, 4.803973, 3.465577], [5.766221, 2.541736, 3.985581], [4.120711, 0.261486, 4.735232], [5.696279, 2.833322, 15.153283], [4.04207, 0.506057, 15.173899], [5.729593, 5.732761, 13.83112], [4.063231, 3.450797, 13.090516], [5.713162, 1.176406, 12.5863], [4.067552, 6.370511, 11.702015], [5.722659, 4.134384, 10.928939], [4.067977, 1.882463, 10.269549], [5.723085, -0.353665, 9.496474], [4.077475, 4.84044, 8.612188], [5.727405, 2.56605, 8.107973], [4.061044, 0.284086, 7.367368], [5.748566, 5.51079, 6.024589], [4.094357, 3.183525, 6.045205], [8.975126, 5.75536, 16.463257], [7.329616, 3.47511, 17.212908], [8.982984, 1.212873, 17.732911], [7.326467, -0.950375, 18.573926], [8.975439, 4.183487, 19.363281], [7.322028, 1.952813, 20.061091], [8.973483, -0.239271, 20.784407], [7.427554, 6.256117, 0.414081], [9.079008, 4.064034, 1.137398], [7.425598, 1.833359, 1.835207], [9.074569, 6.967221, 2.624562], [7.418053, 4.803973, 3.465577], [9.071421, 2.541736, 3.985581], [7.425911, 0.261486, 4.735232], [9.001479, 2.833322, 15.153283], [7.34727, 0.506057, 15.173899], [9.034793, 5.732761, 13.83112], [7.368431, 3.450797, 13.090516], [9.018362, 1.176406, 12.5863], [7.372752, 6.370511, 11.702015], [9.027859, 4.134384, 10.928939], [7.373177, 1.882463, 10.269549], [9.028285, -0.353665, 9.496474], [7.382675, 4.84044, 8.612188], [9.032605, 2.56605, 8.107973], [7.366244, 0.284086, 7.367368], [9.053766, 5.51079, 6.024589], [7.399557, 3.183525, 6.045205]]}}, {"cell": "Σ5(210) tilt boundary with one Rh", "site": "in place of one Ta, 0.0 Å from site 2, 12 neighbours at 2.65–3.27 Å and the next at 4.39", "energy_from_the_grain_eV": -0.275, "k_mesh": [3, 5, 2], "energy_eV": -831781.4712804132, "stress_GPa": [[1.5588, 0.0042, -0.215], [0.0042, 1.5159, 0.2862], [-0.215, 0.2862, 1.6846]], "total_site_moment_bohr_magnetons": 0.0, "start_made_by": "relaxation in the learned potential PET-OMat", "start_angstrom": {"symbols": ["Ta", "Ta", "Ta", "Ta", "Ta", "Ta", "Ta", "Ta", "Ta", "Ta", "Ta", "Ta", "Ta", "Ta", "Ta", "Ta", "Ta", "Ta", "Ta", "Ta", "Ta", "Ta", "Ta", "Ta", "Ta", "Ta", "Ta", "Rh", "Ta", "Ta", "Ta", "Ta", "Ta", "Ta", "Ta", "Ta", "Ta", "Ta", "Ta", "Ta", "Ta", "Ta", "Ta", "Ta", "Ta", "Ta", "Ta", "Ta", "Ta", "Ta", "Ta", "Ta", "Ta", "Ta", "Ta", "Ta", "Ta", "Ta", "Ta", "Ta", "Ta", "Ta", "Ta", "Ta", "Ta", "Ta", "Ta", "Ta", "Ta", "Ta", "Ta", "Ta", "Ta", "Ta", "Ta", "Ta", "Ta", "Ta", "Ta", "Ta", "Ta", "Ta", "Ta", "Ta"], "cell": [[9.9156, 0.0, 0.0], [0.0, 7.390652, 0.0], [-0.110173, -1.354953, 21.16825]], "positions": [[2.353608, 5.764547, 16.467361], [0.716613, 3.479165, 17.220186], [2.370766, 1.21563, 17.741243], [0.712371, -0.949756, 18.591651], [2.361127, 4.18582, 19.374995], [0.709001, 1.954401, 20.077161], [2.360848, -0.237048, 20.80164], [0.813064, 6.257126, 0.425165], [2.467432, 4.054552, 1.161505], [0.810679, 1.843126, 1.880965], [2.461898, 6.974494, 2.635844], [0.80466, 4.816239, 3.439363], [2.413931, 2.530472, 4.073091], [0.80964, 0.207144, 4.738538], [2.394695, 2.849485, 15.156717], [0.741148, 0.521678, 15.162529], [2.442964, 5.743884, 13.831143], [0.767611, 3.453308, 13.08565], [2.416454, 1.183678, 12.578352], [0.772327, 6.375092, 11.695404], [2.42864, 4.12376, 10.920049], [0.772848, 1.895236, 10.230703], [2.427503, -0.34825, 9.483142], [0.77932, 4.856065, 8.651032], [2.38913, 2.56087, 8.028095], [0.770808, 0.237716, 7.363439], [2.419435, 5.48007, 6.055116], [0.79063, 3.274334, 6.051305], [5.659718, 5.761681, 16.465864], [4.021501, 3.478609, 17.221389], [5.676961, 1.215572, 17.740881], [4.01877, -0.948675, 18.586165], [5.666418, 4.182845, 19.377736], [4.012725, 1.951097, 20.077138], [5.664655, -0.238265, 20.802714], [4.118339, 6.256979, 0.429276], [5.77049, 4.060834, 1.153717], [4.108273, 1.836143, 1.865066], [5.765308, 6.960259, 2.637169], [4.085334, 4.783792, 3.482023], [5.763969, 2.537691, 4.000551], [4.107895, 0.262201, 4.740214], [5.699468, 2.844644, 15.159142], [4.0455, 0.517705, 15.173164], [5.748339, 5.739965, 13.828816], [4.072669, 3.451932, 13.087513], [5.719901, 1.180554, 12.581185], [4.076063, 6.372857, 11.692905], [5.732422, 4.130068, 10.927774], [4.068181, 1.88516, 10.249222], [5.73289, -0.358492, 9.490856], [4.060139, 4.818663, 8.615648], [5.736785, 2.567717, 8.103088], [4.073762, 0.290035, 7.369119], [5.751973, 5.513626, 6.039506], [4.111535, 3.191641, 6.051098], [8.965839, 5.763673, 16.467494], [7.327466, 3.478363, 17.221044], [8.983139, 1.215073, 17.740753], [7.32156, -0.949214, 18.586583], [8.971107, 4.185451, 19.374972], [7.320499, 1.950738, 20.077399], [8.968932, -0.237417, 20.801954], [7.424534, 6.256513, 0.429742], [9.073728, 4.053699, 1.16154], [7.429829, 1.835349, 1.866054], [9.069431, 6.972984, 2.638314], [7.441744, 4.782219, 3.480104], [9.110707, 2.527302, 4.075866], [7.420583, 0.260033, 4.741513], [9.004966, 2.848271, 15.156792], [7.351341, 0.516966, 15.170102], [9.054782, 5.742873, 13.831622], [7.378375, 3.451283, 13.087329], [9.024578, 1.183436, 12.578579], [7.383188, 6.373666, 11.694539], [9.035245, 4.125224, 10.919782], [7.391464, 1.886158, 10.251077], [9.03725, -0.346541, 9.485882], [7.414197, 4.821536, 8.613752], [9.08566, 2.561416, 8.033033], [7.387284, 0.292483, 7.370618], [9.083775, 5.480255, 6.039978], [7.38908, 3.191737, 6.051667]]}, "relaxed_by_dft_angstrom": {"symbols": ["Ta", "Ta", "Ta", "Ta", "Ta", "Ta", "Ta", "Ta", "Ta", "Ta", "Ta", "Ta", "Ta", "Ta", "Ta", "Ta", "Ta", "Ta", "Ta", "Ta", "Ta", "Ta", "Ta", "Ta", "Ta", "Ta", "Ta", "Rh", "Ta", "Ta", "Ta", "Ta", "Ta", "Ta", "Ta", "Ta", "Ta", "Ta", "Ta", "Ta", "Ta", "Ta", "Ta", "Ta", "Ta", "Ta", "Ta", "Ta", "Ta", "Ta", "Ta", "Ta", "Ta", "Ta", "Ta", "Ta", "Ta", "Ta", "Ta", "Ta", "Ta", "Ta", "Ta", "Ta", "Ta", "Ta", "Ta", "Ta", "Ta", "Ta", "Ta", "Ta", "Ta", "Ta", "Ta", "Ta", "Ta", "Ta", "Ta", "Ta", "Ta", "Ta", "Ta", "Ta"], "cell": [[9.9156, 0.0, 0.0], [0.0, 7.390652, 0.0], [-0.110173, -1.354953, 21.16825]], "positions": [[2.36665, 5.75099, 16.46864], [0.723293, 3.469296, 17.216954], [2.375392, 1.212061, 17.742433], [0.718631, -0.955684, 18.587823], [2.367602, 4.18422, 19.37153], [0.712643, 1.95777, 20.076108], [2.367155, -0.234448, 20.797954], [0.817519, 6.266065, 0.425671], [2.468254, 4.05917, 1.163311], [0.814229, 1.840093, 1.871504], [2.465753, 6.983348, 2.636606], [0.807624, 4.820035, 3.413187], [2.42184, 2.551836, 4.032533], [0.814786, 0.228777, 4.742418], [2.393352, 2.8339, 15.1528], [0.740794, 0.502202, 15.154787], [2.426754, 5.731839, 13.831929], [0.759464, 3.446132, 13.081706], [2.41718, 1.175926, 12.578325], [0.764567, 6.37802, 11.70554], [2.419858, 4.125342, 10.91481], [0.769233, 1.886926, 10.239], [2.423618, -0.345984, 9.499226], [0.775635, 4.854384, 8.664955], [2.391745, 2.568993, 8.063685], [0.76703, 0.239878, 7.370366], [2.401641, 5.45795, 6.037746], [0.791154, 3.192814, 6.046609], [5.675753, 5.757044, 16.480031], [4.029216, 3.47226, 17.21851], [5.680641, 1.213522, 17.743231], [4.022385, -0.951063, 18.58614], [5.672296, 4.18322, 19.377902], [4.015305, 1.956601, 20.078687], [5.669364, -0.233328, 20.802454], [4.121135, 6.259836, 0.43894], [5.773669, 4.065004, 1.160855], [4.125838, 1.832227, 1.862229], [5.768629, 6.978391, 2.645188], [4.094607, 4.805034, 3.479229], [5.764261, 2.559644, 4.01984], [4.110086, 0.30031, 4.753651], [5.699833, 2.82899, 15.155762], [4.045534, 0.508474, 15.173272], [5.724142, 5.723164, 13.841033], [4.064092, 3.440868, 13.083909], [5.71648, 1.175392, 12.577447], [4.07268, 6.364162, 11.694059], [5.725576, 4.126876, 10.921096], [4.080728, 1.879749, 10.247282], [5.729307, -0.355959, 9.491193], [4.060568, 4.827736, 8.61092], [5.734341, 2.576574, 8.08178], [4.07252, 0.30652, 7.373411], [5.749465, 5.520698, 6.046043], [4.063212, 3.208321, 6.049374], [8.984379, 5.751602, 16.46909], [7.333467, 3.472295, 17.21911], [8.985819, 1.21169, 17.742067], [7.330433, -0.951313, 18.586758], [8.977054, 4.183761, 19.371821], [7.326062, 1.955936, 20.07838], [8.971127, -0.234868, 20.798106], [7.42971, 6.259468, 0.438884], [9.079046, 4.058761, 1.164015], [7.418925, 1.832101, 1.862725], [9.07239, 6.98323, 2.637701], [7.435268, 4.804311, 3.4786], [9.107565, 2.551674, 4.034314], [7.426703, 0.298477, 4.752155], [9.004292, 2.834127, 15.152333], [7.351484, 0.507249, 15.169747], [9.021686, 5.729764, 13.832678], [7.369739, 3.440301, 13.082657], [9.018173, 1.175823, 12.57777], [7.372199, 6.364688, 11.695063], [9.031515, 4.125787, 10.915333], [7.372185, 1.879863, 10.248123], [9.033406, -0.345821, 9.500341], [7.407384, 4.828604, 8.610135], [9.07578, 2.568881, 8.06596], [7.385563, 0.308538, 7.371855], [9.097911, 5.457953, 6.032105], [7.435091, 3.208208, 6.048961]]}}, {"cell": "Σ5(210) tilt boundary with one Rh", "site": "in place of one Ta, 0.2 Å from site 3, with like sites only 2.63 Å apart, 12 neighbours at 2.55–3.28 Å and the next at 4.32", "energy_from_the_grain_eV": -0.269, "k_mesh": [3, 5, 2], "energy_eV": -831781.4663334544, "stress_GPa": [[1.4509, 0.0011, -0.2171], [0.0011, 1.6407, 0.2124], [-0.2171, 0.2124, 1.6504]], "total_site_moment_bohr_magnetons": 0.0, "start_made_by": "relaxation in the learned potential PET-OMat", "start_angstrom": {"symbols": ["Ta", "Ta", "Ta", "Ta", "Ta", "Ta", "Ta", "Ta", "Ta", "Ta", "Ta", "Ta", "Ta", "Ta", "Ta", "Ta", "Ta", "Ta", "Ta", "Ta", "Ta", "Ta", "Ta", "Ta", "Ta", "Ta", "Ta", "Ta", "Ta", "Ta", "Ta", "Ta", "Ta", "Ta", "Ta", "Ta", "Ta", "Ta", "Ta", "Ta", "Ta", "Ta", "Ta", "Ta", "Ta", "Ta", "Ta", "Ta", "Ta", "Ta", "Ta", "Ta", "Ta", "Ta", "Ta", "Ta", "Ta", "Ta", "Ta", "Ta", "Ta", "Ta", "Ta", "Ta", "Ta", "Ta", "Ta", "Ta", "Ta", "Rh", "Ta", "Ta", "Ta", "Ta", "Ta", "Ta", "Ta", "Ta", "Ta", "Ta", "Ta", "Ta", "Ta", "Ta"], "cell": [[9.9156, 0.0, 0.0], [0.0, 7.390652, 0.0], [-0.110173, -1.354953, 21.16825]], "positions": [[2.346636, 5.76036, 16.468278], [0.713881, 3.474449, 17.222235], [2.368513, 1.210361, 17.74656], [0.706549, -0.957004, 18.593519], [2.355086, 4.173705, 19.380143], [0.702765, 1.944936, 20.083846], [2.352605, -0.245931, 20.806739], [0.807089, 6.244572, 0.436895], [2.457483, 4.050516, 1.165467], [0.795787, 1.819217, 1.872159], [2.449352, 6.941014, 2.658981], [0.781525, 4.782152, 3.487293], [2.445511, 2.501749, 4.021736], [0.763249, 0.217559, 4.763597], [2.397908, 2.845164, 15.160098], [0.740577, 0.517109, 15.177764], [2.454537, 5.743009, 13.831013], [0.774236, 3.458187, 13.090404], [2.423155, 1.179249, 12.591589], [0.774996, 6.376032, 11.691788], [2.436657, 4.136523, 10.936193], [0.779769, 1.87761, 10.272158], [2.439598, -0.350514, 9.502732], [0.791556, 4.849333, 8.624241], [2.445861, 2.581602, 8.115979], [0.808197, 0.296291, 7.378564], [2.445338, 5.507973, 6.026956], [0.781048, 3.186724, 6.058767], [5.652368, 5.760172, 16.466057], [4.01875, 3.475098, 17.22261], [5.672649, 1.211636, 17.745589], [4.013255, -0.956641, 18.593249], [5.659498, 4.174193, 19.375771], [4.007349, 1.945274, 20.083276], [5.654131, -0.25298, 20.81058], [4.110133, 6.24507, 0.436286], [5.758485, 4.062049, 1.175868], [4.109082, 1.819987, 1.871362], [5.765693, 6.95159, 2.638143], [4.119735, 4.783866, 3.486645], [5.774324, 2.475726, 4.022456], [4.100255, 0.218372, 4.762553], [5.705748, 2.849909, 15.158412], [4.048185, 0.516773, 15.179576], [5.76218, 5.747289, 13.826285], [4.083955, 3.458652, 13.090051], [5.734409, 1.18131, 12.584092], [4.0927, 6.375947, 11.690936], [5.741004, 4.14072, 10.916749], [4.094792, 1.877311, 10.272159], [5.766494, -0.344202, 9.438258], [4.08792, 4.849163, 8.625644], [5.756734, 2.564496, 8.102464], [4.099016, 0.298114, 7.374991], [5.729877, 5.555847, 6.087814], [4.11172, 3.184898, 6.057715], [8.957137, 5.760164, 16.466296], [7.324068, 3.474016, 17.22667], [8.979996, 1.211426, 17.745227], [7.317633, -0.955377, 18.58953], [8.966905, 4.174075, 19.375759], [7.313021, 1.946283, 20.077257], [8.966547, -0.25347, 20.810734], [7.41679, 6.249806, 0.436219], [9.072232, 4.061187, 1.176385], [7.411382, 1.84721, 1.821101], [9.050603, 6.949722, 2.639261], [7.409971, 4.767821, 3.489506], [9.03101, 2.470359, 4.02614], [7.38316, 0.297601, 4.580347], [9.004431, 2.849384, 15.158034], [7.351787, 0.517968, 15.187114], [9.061922, 5.74603, 13.826919], [7.386955, 3.465099, 13.083483], [9.027119, 1.181237, 12.583819], [7.391247, 6.376609, 11.667444], [9.048487, 4.140805, 10.916825], [7.394801, 1.884946, 10.258743], [9.027596, -0.342842, 9.440332], [7.397381, 4.881144, 8.599602], [9.050105, 2.564708, 8.100914], [7.41453, 0.359787, 7.125946], [9.071435, 5.558681, 6.077048], [7.401247, 3.297275, 6.070488]]}, "relaxed_by_dft_angstrom": {"symbols": ["Ta", "Ta", "Ta", "Ta", "Ta", "Ta", "Ta", "Ta", "Ta", "Ta", "Ta", "Ta", "Ta", "Ta", "Ta", "Ta", "Ta", "Ta", "Ta", "Ta", "Ta", "Ta", "Ta", "Ta", "Ta", "Ta", "Ta", "Ta", "Ta", "Ta", "Ta", "Ta", "Ta", "Ta", "Ta", "Ta", "Ta", "Ta", "Ta", "Ta", "Ta", "Ta", "Ta", "Ta", "Ta", "Ta", "Ta", "Ta", "Ta", "Ta", "Ta", "Ta", "Ta", "Ta", "Ta", "Ta", "Ta", "Ta", "Ta", "Ta", "Ta", "Ta", "Ta", "Ta", "Ta", "Ta", "Ta", "Ta", "Ta", "Rh", "Ta", "Ta", "Ta", "Ta", "Ta", "Ta", "Ta", "Ta", "Ta", "Ta", "Ta", "Ta", "Ta", "Ta"], "cell": [[9.9156, 0.0, 0.0], [0.0, 7.390652, 0.0], [-0.110173, -1.354953, 21.16825]], "positions": [[2.367519, 5.73349, 16.45907], [0.721829, 3.449835, 17.230142], [2.37468, 1.190588, 17.743973], [0.719791, -0.979075, 18.58888], [2.366439, 4.153658, 19.384938], [0.713995, 1.925525, 20.085626], [2.363447, -0.265638, 20.806417], [0.822733, 6.227191, 0.435871], [2.467955, 4.033229, 1.172076], [0.80473, 1.798853, 1.868942], [2.463444, 6.929991, 2.66307], [0.795384, 4.773749, 3.491792], [2.457966, 2.487704, 4.022895], [0.773652, 0.216903, 4.777612], [2.392865, 2.835587, 15.168046], [0.739735, 0.51443, 15.158742], [2.419459, 5.75855, 13.82308], [0.757147, 3.481546, 13.105267], [2.413058, 1.210505, 12.584488], [0.757262, 6.409111, 11.698074], [2.42065, 4.167616, 10.944851], [0.764349, 1.912059, 10.276264], [2.424976, -0.324822, 9.510022], [0.77057, 4.869704, 8.62432], [2.431043, 2.607787, 8.136136], [0.782027, 0.311184, 7.378497], [2.444975, 5.487702, 6.038373], [0.789143, 3.146615, 6.061407], [5.675217, 5.734701, 16.459987], [4.028, 3.450375, 17.229987], [5.677078, 1.189309, 17.741734], [4.020821, -0.978255, 18.588112], [5.667, 4.161357, 19.382378], [4.016038, 1.925495, 20.085383], [5.663883, -0.269963, 20.805913], [4.116783, 6.22725, 0.435373], [5.771658, 4.045777, 1.169795], [4.128034, 1.799478, 1.869061], [5.774163, 6.949053, 2.63579], [4.123878, 4.774409, 3.49251], [5.785834, 2.491342, 4.003744], [4.150451, 0.217578, 4.776074], [5.705198, 2.844945, 15.165062], [4.047426, 0.51619, 15.166573], [5.724702, 5.772121, 13.817069], [4.067073, 3.481912, 13.105718], [5.722809, 1.213381, 12.581856], [4.078293, 6.408034, 11.696374], [5.72791, 4.171945, 10.929501], [4.081109, 1.911734, 10.276764], [5.755661, -0.30839, 9.44409], [4.088601, 4.869471, 8.625563], [5.735774, 2.609903, 8.125279], [4.072655, 0.310891, 7.374959], [5.739317, 5.509619, 6.069369], [4.100118, 3.144568, 6.060331], [8.977472, 5.73406, 16.460373], [7.332926, 3.447733, 17.243474], [8.987911, 1.188627, 17.741547], [7.327953, -0.974955, 18.583955], [8.98093, 4.161396, 19.382148], [7.322575, 1.936286, 20.071729], [8.978438, -0.269724, 20.805112], [7.427813, 6.242066, 0.444327], [9.08078, 4.044789, 1.169185], [7.425429, 1.838994, 1.804377], [9.071266, 6.947183, 2.635064], [7.418564, 4.753188, 3.468367], [9.045558, 2.48765, 4.005586], [7.418541, 0.313096, 4.561006], [8.99781, 2.842918, 15.164715], [7.350653, 0.516739, 15.178703], [9.02806, 5.769109, 13.817833], [7.369959, 3.491683, 13.10137], [9.017558, 1.213845, 12.580203], [7.375892, 6.412119, 11.666864], [9.029832, 4.172708, 10.929457], [7.380735, 1.917929, 10.261612], [9.008822, -0.307742, 9.443946], [7.386992, 4.916811, 8.584776], [9.042283, 2.609245, 8.125228], [7.382992, 0.392044, 7.105858], [9.062386, 5.513486, 6.060283], [7.402968, 3.224152, 6.068108]]}}, {"cell": "Σ5(210) tilt boundary with one Rh", "site": "in place of one Ta, 0.2 Å from site 4, 12 neighbours at 2.66–3.29 Å and the next at 3.92", "energy_from_the_grain_eV": -0.203, "k_mesh": [3, 5, 2], "energy_eV": -831781.4073223597, "stress_GPa": [[1.8965, 0.0016, -0.1911], [0.0016, 1.528, 0.2601], [-0.1911, 0.2601, 1.3242]], "total_site_moment_bohr_magnetons": 0.0, "start_made_by": "relaxation in the learned potential PET-OMat", "start_angstrom": {"symbols": ["Ta", "Rh", "Ta", "Ta", "Ta", "Ta", "Ta", "Ta", "Ta", "Ta", "Ta", "Ta", "Ta", "Ta", "Ta", "Ta", "Ta", "Ta", "Ta", "Ta", "Ta", "Ta", "Ta", "Ta", "Ta", "Ta", "Ta", "Ta", "Ta", "Ta", "Ta", "Ta", "Ta", "Ta", "Ta", "Ta", "Ta", "Ta", "Ta", "Ta", "Ta", "Ta", "Ta", "Ta", "Ta", "Ta", "Ta", "Ta", "Ta", "Ta", "Ta", "Ta", "Ta", "Ta", "Ta", "Ta", "Ta", "Ta", "Ta", "Ta", "Ta", "Ta", "Ta", "Ta", "Ta", "Ta", "Ta", "Ta", "Ta", "Ta", "Ta", "Ta", "Ta", "Ta", "Ta", "Ta", "Ta", "Ta", "Ta", "Ta", "Ta", "Ta", "Ta", "Ta"], "cell": [[9.9156, 0.0, 0.0], [0.0, 7.390652, 0.0], [-0.110173, -1.354953, 21.16825]], "positions": [[2.302225, 5.759462, 16.483886], [0.725007, 3.514248, 17.309554], [2.342706, 1.239669, 17.743878], [0.71867, -0.925501, 18.609381], [2.372694, 4.202148, 19.37267], [0.7126, 1.969429, 20.099267], [2.371602, -0.226717, 20.7736], [0.817558, 6.265281, 0.406372], [2.4729, 4.081306, 1.128824], [0.815514, 1.838054, 1.84039], [2.466208, 6.979508, 2.623059], [0.808934, 4.811458, 3.465814], [2.461911, 2.548148, 3.985634], [0.813711, 0.267566, 4.732339], [2.263792, 2.863939, 15.219183], [0.744533, 0.426926, 14.978515], [2.455039, 5.697774, 13.859214], [0.761324, 3.426201, 13.07825], [2.422769, 1.157343, 12.580883], [0.765665, 6.366295, 11.72872], [2.43075, 4.1182, 10.940329], [0.76581, 1.867236, 10.273665], [2.418558, -0.369608, 9.503737], [0.774339, 4.828691, 8.62169], [2.426929, 2.557232, 8.113177], [0.765156, 0.278794, 7.370647], [2.445436, 5.50929, 6.03626], [0.791369, 3.18477, 6.049321], [5.676905, 5.758994, 16.443409], [4.002861, 3.500046, 17.195773], [5.678989, 1.24749, 17.737581], [4.018712, -0.923429, 18.547211], [5.672858, 4.200544, 19.341311], [4.008502, 1.977577, 20.048528], [5.669328, -0.220335, 20.771172], [4.128368, 6.273734, 0.401195], [5.775381, 4.077166, 1.132612], [4.120978, 1.846419, 1.830229], [5.769421, 6.981523, 2.614991], [4.114028, 4.812652, 3.464639], [5.766415, 2.54948, 3.984369], [4.12084, 0.264638, 4.735302], [5.694617, 2.799466, 15.167646], [4.010648, 0.505823, 15.24318], [5.734277, 5.718844, 13.825756], [4.047954, 3.420911, 13.135651], [5.715543, 1.160264, 12.614272], [4.071062, 6.347497, 11.705351], [5.725622, 4.106895, 10.959465], [4.075556, 1.867014, 10.280728], [5.726786, -0.37038, 9.499252], [4.081303, 4.826112, 8.629066], [5.731635, 2.556901, 8.114716], [4.070785, 0.277961, 7.372037], [5.75035, 5.506354, 6.04679], [4.096069, 3.181664, 6.05036], [9.045813, 5.762283, 16.480965], [7.356967, 3.497083, 17.193512], [9.012328, 1.235596, 17.744923], [7.33194, -0.924971, 18.547734], [8.975382, 4.200008, 19.368221], [7.334484, 1.977541, 20.049151], [8.966471, -0.227789, 20.773639], [7.42464, 6.27262, 0.401012], [9.077702, 4.080351, 1.12912], [7.425461, 1.845676, 1.830499], [9.073159, 6.978966, 2.623763], [7.419298, 4.812323, 3.464213], [9.071258, 2.547642, 3.986026], [7.420796, 0.264632, 4.735426], [9.139579, 2.869435, 15.227354], [7.382355, 0.50977, 15.24292], [9.003939, 5.691929, 13.851772], [7.385574, 3.416677, 13.141459], [9.008615, 1.158015, 12.579936], [7.373368, 6.347405, 11.703852], [9.017547, 4.117417, 10.941337], [7.372528, 1.867095, 10.280177], [9.035818, -0.369411, 9.50368], [7.383074, 4.826345, 8.628606], [9.036588, 2.557465, 8.113328], [7.377729, 0.278437, 7.372211], [9.056092, 5.509825, 6.032235], [7.401419, 3.181894, 6.050482]]}, "relaxed_by_dft_angstrom": {"symbols": ["Ta", "Rh", "Ta", "Ta", "Ta", "Ta", "Ta", "Ta", "Ta", "Ta", "Ta", "Ta", "Ta", "Ta", "Ta", "Ta", "Ta", "Ta", "Ta", "Ta", "Ta", "Ta", "Ta", "Ta", "Ta", "Ta", "Ta", "Ta", "Ta", "Ta", "Ta", "Ta", "Ta", "Ta", "Ta", "Ta", "Ta", "Ta", "Ta", "Ta", "Ta", "Ta", "Ta", "Ta", "Ta", "Ta", "Ta", "Ta", "Ta", "Ta", "Ta", "Ta", "Ta", "Ta", "Ta", "Ta", "Ta", "Ta", "Ta", "Ta", "Ta", "Ta", "Ta", "Ta", "Ta", "Ta", "Ta", "Ta", "Ta", "Ta", "Ta", "Ta", "Ta", "Ta", "Ta", "Ta", "Ta", "Ta", "Ta", "Ta", "Ta", "Ta", "Ta", "Ta"], "cell": [[9.9156, 0.0, 0.0], [0.0, 7.390652, 0.0], [-0.110173, -1.354953, 21.16825]], "positions": [[2.264037, 5.705817, 16.478613], [0.719302, 3.494484, 17.425191], [2.348231, 1.216529, 17.764353], [0.717371, -0.94854, 18.617237], [2.380293, 4.19534, 19.394662], [0.712335, 1.962074, 20.116916], [2.373477, -0.237061, 20.767818], [0.817463, 6.266244, 0.426821], [2.475533, 4.074557, 1.132677], [0.815358, 1.837188, 1.837727], [2.467604, 6.984066, 2.627229], [0.808259, 4.820718, 3.46566], [2.459526, 2.558895, 3.985202], [0.814142, 0.283915, 4.733664], [2.21008, 2.886066, 15.264247], [0.742342, 0.464526, 14.934316], [2.425961, 5.715486, 13.839061], [0.761746, 3.41926, 13.041996], [2.427889, 1.171031, 12.566871], [0.766869, 6.372366, 11.697446], [2.445289, 4.130521, 10.939623], [0.769286, 1.880661, 10.263525], [2.428576, -0.362084, 9.493482], [0.776192, 4.839094, 8.625056], [2.43202, 2.572825, 8.109291], [0.768385, 0.292573, 7.369741], [2.443827, 5.518343, 6.055471], [0.791944, 3.194613, 6.048526], [5.675244, 5.715104, 16.419355], [4.001358, 3.470193, 17.203694], [5.676831, 1.211629, 17.730721], [4.011805, -0.950747, 18.533815], [5.669928, 4.188157, 19.33018], [4.013753, 1.960917, 20.038117], [5.668705, -0.230356, 20.759755], [4.130145, 6.26667, 0.404511], [5.774531, 4.065961, 1.131598], [4.122906, 1.842861, 1.827094], [5.77, 6.976718, 2.614218], [4.114174, 4.812687, 3.464657], [5.765298, 2.55286, 3.983149], [4.114036, 0.273869, 4.735647], [5.697988, 2.780519, 15.162759], [3.994469, 0.50651, 15.212725], [5.722929, 5.711238, 13.819427], [4.037365, 3.434152, 13.14742], [5.719057, 1.184105, 12.615305], [4.072013, 6.358316, 11.703612], [5.727671, 4.116827, 10.972182], [4.078664, 1.878598, 10.278574], [5.729477, -0.355503, 9.503985], [4.085751, 4.833871, 8.628829], [5.73458, 2.571351, 8.11539], [4.084135, 0.287966, 7.370067], [5.750401, 5.515648, 6.031485], [4.09885, 3.190318, 6.0458], [9.063395, 5.705953, 16.475409], [7.355168, 3.465246, 17.204295], [9.007869, 1.212975, 17.765871], [7.335748, -0.951577, 18.535956], [8.963016, 4.193863, 19.392469], [7.326188, 1.960368, 20.039003], [8.96464, -0.237825, 20.769447], [7.421682, 6.265627, 0.403703], [9.073717, 4.073802, 1.132545], [7.423832, 1.842299, 1.827323], [9.071654, 6.982728, 2.627242], [7.417679, 4.81169, 3.463128], [9.071722, 2.558119, 3.985832], [7.426164, 0.27394, 4.736], [9.193098, 2.88896, 15.273267], [7.403343, 0.507786, 15.211439], [9.030289, 5.717913, 13.832955], [7.400047, 3.435728, 13.153306], [9.006809, 1.173757, 12.564577], [7.37443, 6.359318, 11.703651], [9.006612, 4.131639, 10.940075], [7.374822, 1.879177, 10.278948], [9.030925, -0.360458, 9.495206], [7.383585, 4.835166, 8.6277], [9.036709, 2.573916, 8.110106], [7.374069, 0.287583, 7.370537], [9.056076, 5.516639, 6.046417], [7.400736, 3.188947, 6.045505]]}}, {"cell": "Σ5(210) tilt boundary with one Rh", "site": "interstitial, 10 neighbours at 2.51–3.24 Å and the next at 4.06", "energy_from_the_grain_eV": 0.067, "k_mesh": [3, 5, 2], "energy_eV": -841725.3313420244, "stress_GPa": [[-1.2759, -0.002, -0.1956], [-0.002, -0.1537, -0.1512], [-0.1956, -0.1512, -1.4546]], "total_site_moment_bohr_magnetons": 0.0, "start_made_by": "relaxation in the learned potential PET-OMat", "start_angstrom": {"symbols": ["Ta", "Ta", "Ta", "Ta", "Ta", "Ta", "Ta", "Ta", "Ta", "Ta", "Ta", "Ta", "Ta", "Ta", "Ta", "Ta", "Ta", "Ta", "Ta", "Ta", "Ta", "Ta", "Ta", "Ta", "Ta", "Ta", "Ta", "Ta", "Ta", "Ta", "Ta", "Ta", "Ta", "Ta", "Ta", "Ta", "Ta", "Ta", "Ta", "Ta", "Ta", "Ta", "Ta", "Ta", "Ta", "Ta", "Ta", "Ta", "Ta", "Ta", "Ta", "Ta", "Ta", "Ta", "Ta", "Ta", "Ta", "Ta", "Ta", "Ta", "Ta", "Ta", "Ta", "Ta", "Ta", "Ta", "Ta", "Ta", "Ta", "Ta", "Ta", "Ta", "Ta", "Ta", "Ta", "Ta", "Ta", "Ta", "Ta", "Ta", "Ta", "Ta", "Ta", "Ta", "Rh"], "cell": [[9.9156, 0.0, 0.0], [0.0, 7.390652, 0.0], [-0.110173, -1.354953, 21.16825]], "positions": [[2.354409, 5.753253, 16.481503], [0.713909, 3.45425, 17.211855], [2.371132, 1.188375, 17.723468], [0.706867, -0.98349, 18.570004], [2.357425, 4.133874, 19.343353], [0.703259, 1.900099, 20.040283], [2.352922, -0.293837, 20.768292], [0.8112, 6.180932, 0.36461], [2.456536, 3.982601, 1.111456], [0.808378, 1.759608, 1.802349], [2.479388, 6.869848, 2.553605], [0.789327, 4.732615, 3.430112], [2.434308, 2.441948, 3.986071], [0.830231, 0.137306, 4.579403], [2.384307, 2.843844, 15.169601], [0.735487, 0.527897, 15.160814], [2.403722, 5.784119, 13.881186], [0.763522, 3.546371, 13.109252], [2.40757, 1.271237, 12.634425], [0.741308, 6.484527, 11.739887], [2.430385, 4.270739, 10.973648], [0.783175, 1.99166, 10.325948], [2.464744, -0.222897, 9.722795], [0.813934, 4.999885, 8.625868], [2.464573, 2.739814, 8.18954], [1.371778, 0.264027, 7.346887], [2.48131, 5.406551, 5.853453], [0.80608, 3.222332, 6.065913], [5.659476, 5.753359, 16.481498], [4.023907, 3.452871, 17.206489], [5.67587, 1.188965, 17.723566], [4.014132, -0.985404, 18.576285], [5.662254, 4.134254, 19.343157], [4.00815, 1.897908, 20.037625], [5.656461, -0.293905, 20.768135], [4.110073, 6.181981, 0.368521], [5.761034, 3.982449, 1.111259], [4.102477, 1.764266, 1.816331], [5.718336, 6.868258, 2.551762], [4.100949, 4.687654, 3.408914], [5.751377, 2.440977, 3.986416], [4.07235, 0.152516, 4.791108], [5.717879, 2.842825, 15.16944], [4.049752, 0.517826, 15.145546], [5.762372, 5.782939, 13.881751], [4.076054, 3.544811, 13.146281], [5.744296, 1.270825, 12.634674], [4.082345, 6.485742, 11.852474], [5.739457, 4.270905, 10.972187], [4.090759, 2.044903, 10.383933], [5.72135, -0.22225, 9.719626], [4.091086, 5.019666, 8.60625], [5.734264, 2.741831, 8.189083], [4.116018, 0.365642, 7.547801], [5.711201, 5.406196, 5.853715], [4.095923, 3.016155, 6.072175], [8.966827, 5.754312, 16.459961], [7.33203, 3.458598, 17.211713], [8.980493, 1.187937, 17.725067], [7.321558, -0.982951, 18.569124], [8.967592, 4.136155, 19.34619], [7.313187, 1.900103, 20.040087], [8.962297, -0.295259, 20.757149], [7.410233, 6.1806, 0.364059], [9.06659, 3.991337, 1.114418], [7.396612, 1.759334, 1.802991], [9.056881, 6.901462, 2.50786], [7.413419, 4.730863, 3.429818], [9.051858, 2.45666, 3.92098], [7.313517, 0.136092, 4.575287], [9.005869, 2.864587, 15.159664], [7.36374, 0.525055, 15.162634], [9.041686, 5.79452, 13.840036], [7.38946, 3.546537, 13.105685], [9.033608, 1.277733, 12.608578], [7.421016, 6.483271, 11.739502], [9.04361, 4.253657, 10.918126], [7.396563, 1.991969, 10.326091], [9.04899, -0.211096, 9.317021], [7.367108, 5.001494, 8.624218], [9.055594, 2.682741, 8.229173], [6.858435, 0.268974, 7.339325], [9.052701, 5.559731, 6.170851], [7.386154, 3.22229, 6.065501], [9.053832, 0.994266, 6.331436]]}, "relaxed_by_dft_angstrom": {"symbols": ["Ta", "Ta", "Ta", "Ta", "Ta", "Ta", "Ta", "Ta", "Ta", "Ta", "Ta", "Ta", "Ta", "Ta", "Ta", "Ta", "Ta", "Ta", "Ta", "Ta", "Ta", "Ta", "Ta", "Ta", "Ta", "Ta", "Ta", "Ta", "Ta", "Ta", "Ta", "Ta", "Ta", "Ta", "Ta", "Ta", "Ta", "Ta", "Ta", "Ta", "Ta", "Ta", "Ta", "Ta", "Ta", "Ta", "Ta", "Ta", "Ta", "Ta", "Ta", "Ta", "Ta", "Ta", "Ta", "Ta", "Ta", "Ta", "Ta", "Ta", "Ta", "Ta", "Ta", "Ta", "Ta", "Ta", "Ta", "Ta", "Ta", "Ta", "Ta", "Ta", "Ta", "Ta", "Ta", "Ta", "Ta", "Ta", "Ta", "Ta", "Ta", "Ta", "Ta", "Ta", "Rh"], "cell": [[9.9156, 0.0, 0.0], [0.0, 7.390652, 0.0], [-0.110173, -1.354953, 21.16825]], "positions": [[2.360781, 5.691726, 16.45823], [0.716983, 3.406943, 17.241041], [2.375058, 1.144936, 17.724794], [0.709431, -1.022203, 18.558038], [2.362379, 4.113913, 19.357226], [0.709935, 1.875479, 20.045469], [2.364625, -0.317859, 20.764031], [0.817749, 6.17138, 0.364428], [2.468698, 3.977244, 1.110542], [0.817741, 1.748751, 1.79653], [2.498207, 6.868649, 2.558415], [0.81014, 4.736525, 3.44557], [2.453387, 2.466986, 3.959127], [0.881116, 0.149493, 4.573809], [2.377018, 2.859892, 15.180651], [0.733593, 0.538879, 15.189363], [2.397227, 5.832253, 13.85789], [0.749115, 3.589428, 13.135267], [2.404854, 1.311706, 12.631], [0.736683, 6.51506, 11.718946], [2.416267, 4.295107, 10.987543], [0.769251, 2.021026, 10.333017], [2.474155, -0.199801, 9.715171], [0.803713, 5.022819, 8.607526], [2.464611, 2.777842, 8.228244], [1.292462, 0.302234, 7.394947], [2.47306, 5.352779, 5.854963], [0.807223, 3.13381, 6.081787], [5.662273, 5.692107, 16.457048], [4.024138, 3.403588, 17.233269], [5.674821, 1.145231, 17.725324], [4.019786, -1.023709, 18.569503], [5.668969, 4.114216, 19.357527], [4.015014, 1.87346, 20.040476], [5.66255, -0.318365, 20.763623], [4.119778, 6.169621, 0.369254], [5.768193, 3.976807, 1.109595], [4.116343, 1.754582, 1.806074], [5.727688, 6.865898, 2.554503], [4.109601, 4.679738, 3.416251], [5.764768, 2.464416, 3.95691], [4.111116, 0.146226, 4.765861], [5.714273, 2.860761, 15.180424], [4.04549, 0.535439, 15.171601], [5.750492, 5.8337, 13.857001], [4.065495, 3.589982, 13.169131], [5.725771, 1.311565, 12.631649], [4.07121, 6.512866, 11.831897], [5.730576, 4.296265, 10.985332], [4.076422, 2.076513, 10.389873], [5.685342, -0.196721, 9.707342], [4.083004, 5.033796, 8.59894], [5.709447, 2.780687, 8.230784], [4.079359, 0.395304, 7.492328], [5.724515, 5.351372, 5.852005], [4.10243, 2.97875, 6.076165], [8.971531, 5.692157, 16.42182], [7.330731, 3.408319, 17.241774], [8.982167, 1.14547, 17.73038], [7.330029, -1.022102, 18.557179], [8.973528, 4.112041, 19.358771], [7.319454, 1.875463, 20.045166], [8.971668, -0.315716, 20.748529], [7.423691, 6.170412, 0.36349], [9.076418, 3.978616, 1.122898], [7.416312, 1.748317, 1.79641], [9.073889, 6.905354, 2.518065], [7.413528, 4.732043, 3.443659], [9.069258, 2.498362, 3.885828], [7.336614, 0.144134, 4.562829], [9.00213, 2.8772, 15.176242], [7.356464, 0.53879, 15.194346], [9.029818, 5.867039, 13.79809], [7.381891, 3.590024, 13.133843], [9.022966, 1.32792, 12.604727], [7.404402, 6.514965, 11.716971], [9.032047, 4.285115, 10.924586], [7.383505, 2.023182, 10.334598], [9.032475, -0.185972, 9.329883], [7.360579, 5.028104, 8.60408], [9.041012, 2.737619, 8.261248], [6.857789, 0.312459, 7.36613], [9.057722, 5.503518, 6.071504], [7.387572, 3.136852, 6.079593], [9.048732, 0.973846, 6.308233]]}}], "run_times": ["r²SCAN equation of state in the DFT code (1 atoms): 13 s on 16 vCPUs (Intel Xeon).", "vibrations with the learned potential PET-OMat (128 atoms): 99 s on 16 vCPUs (AMD EPYC).", "search for sites, and vibrations, with the learned potential PET-OMat, 4 runs (80 to 128 atoms): 110 to 235 s each on 16 vCPUs (AMD EPYC).", "r²SCAN relaxation, 15 runs (80 to 128 atoms): 41 to 1,192 s each on 16 vCPUs (AMD EPYC, Intel Xeon).", "search for the boundary's structure with the learned potential PET-OMat, 3 runs (80 to 108 atoms): 35 to 61 s each on 16 vCPUs (AMD EPYC)."]}